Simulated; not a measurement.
{"series": "Quadrupole couplings: added H atoms in amorphous In₂O₃", "what_changes": "the site", "about": "These values are gathered from the members' own records, and the series may have further members that aren't given here. A pair of members is compared in the methods that have both. The methods disagree on it if two put it in opposite orders, each by more than any stated margin, and it's otherwise too close to tell if one is within that margin. Signs are counted likewise. A percentage is null where the mean size is within the margin. Agreement between methods doesn't show that they're right.", "quantities": [{"quantity": "the size of ²H's C_Q at an H on metal at charge −1, in MHz", "methods_and_checks": ["Plane-wave PAW DFT in VASP 6.6.1, with the potentials In_d, Ga_d_GW, Zn, O and H, at 450 eV, in a periodic amorphous cell of about 72 metal atoms, made self-consistent at the one k-point (¼, ¼, ¼). Each run begins with a rough one in PBEsol, which in a charged cell gives a BRMIX warning, as it starts from neutral atoms. Every run is a single point at a structure that r²SCAN relaxed in our DFT code, in a cell that a learned potential had quenched. A defect's structure is a minimum from a search about one site. It needn't be the lowest there, nor its charge the stable one. The cell has one defect for about 100 O, and a uniform background cancels any charge. Its O are matched to the perfect film's by the least movement, which also names any vacant site, and a distance from the defect is from the nearest of that site and its H. r²SCAN and LAK are meta-GGAs, and HSE06 is a screened hybrid. A quadrupole coupling, as NMR sees it, is C_Q = eQV_zz/h, where V_zz is the largest principal value in size of the electric field gradient at the nucleus, with the atoms at rest and no spin. η is that tensor's asymmetry, from 0 to 1, and near 1 the sign of C_Q means little. Q is 2.85783 for ²H, −25.58 for ¹⁷O, 772 for ¹¹⁵In, 107 for ⁷¹Ga and 122 for ⁶⁷Zn, in mb (Pyykkö, Mol. Phys. 116, 1328, 2018), the last good to 8%. The cores are frozen, so their polarisation is left out. The atoms described are any H, any hydroxyl's O, the nearest metal to any H on metal and, where electrons are trapped, the nearby metal or pair of metals whose spheres gain most s electrons in r²SCAN. Beside an H, those must also match the metals that hold the electrons in our DFT code. If that leaves no O or no metal, the most changed one is added, which is that within 4 Å whose 1s level the defect moves most, up or down. In, Ga and Zn count as bonded to O within 2.65, 2.35 and 2.5 Å, and to H within 2.45, 2.2 and 2.25, and H to O within 1.3. Against PySCF's r²SCAN with all electrons in 11 small molecules, the gradients at In, Ga and Zn were on average 10 to 12% too small with the usual potentials, and 2 to 4% with semicore ones, which free the next s and p shells. With either they were about 4% too small at O, and 3% too large at H. In four cells of amorphous InGaZnO₄, semicore potentials raised In's by 10%, Ga's by 9% and Zn's by 4%. No value here is corrected for that. In five defects' cells with the usual potentials, a cutoff of 600 eV or four k-points moved an element's in r²SCAN by under 1% on average. No larger cell was tried, and no second code has repeated a film. Against seven measured couplings of Zn, Ga and O in crystalline oxides and hydroxides, r²SCAN's median miss was 20%, which misses our bar of 15%, LAK's 20% and HSE06's 18%. r²SCAN's were 20 to 26% too small at three Ga, 43% at the one Zn, and up to 17% too large at three O. With semicore potentials, which we tried afterwards, its median miss was 18%. We found none at In or H, or in a film."], "members": [{"note": "Its form leaves a lasting rearrangement of the film. Its form is of a sort that usually isn't the lowest at this charge.", "r²SCAN": 0.032, "LAK": 0.034, "HSE06": 0.034}, {"note": "Its form is of a sort that usually isn't the lowest at this charge.", "r²SCAN": 0.037, "LAK": 0.038, "HSE06": 0.038}, {"note": "Its form is of a sort that usually isn't the lowest at this charge.", "r²SCAN": 0.025, "LAK": 0.026, "HSE06": 0.026}, {"note": "Its form is of a sort that usually isn't the lowest at this charge.", "LAK": 0.048, "HSE06": 0.047}, {"note": "Its form is of a sort that usually isn't the lowest at this charge.", "r²SCAN": 0.078, "LAK": 0.081, "HSE06": 0.081}, {"note": "Its form is of a sort that usually isn't the lowest at this charge."}, {"note": "Its form is of a sort that usually isn't the lowest at this charge.", "r²SCAN": 0.035, "LAK": 0.037, "HSE06": 0.037}, {"note": "Its form lies over another that a wider search found at its site. Its form is of a sort that usually isn't the lowest at this charge.", "LAK": 0.047, "HSE06": 0.047}, {"note": "Its form is of a sort that usually isn't the lowest at this charge.", "r²SCAN": 0.066, "LAK": 0.069, "HSE06": 0.069}, {"note": "Its form is of a sort that usually isn't the lowest at this charge.", "r²SCAN": 0.049, "LAK": 0.051, "HSE06": 0.05}, {"note": "Its form is of a sort that usually isn't the lowest at this charge.", "r²SCAN": 0.06, "LAK": 0.063, "HSE06": 0.062}, {"note": "Its form is of a sort that usually isn't the lowest at this charge.", "r²SCAN": 0.043}, {"note": "Its form leaves a lasting rearrangement of the film. Its form is of a sort that usually isn't the lowest at this charge.", "r²SCAN": 0.07, "LAK": 0.073, "HSE06": 0.071}, {"note": "Its form leaves a lasting rearrangement of the film. Its form is of a sort that usually isn't the lowest at this charge.", "r²SCAN": 0.067, "LAK": 0.07, "HSE06": 0.069}, {"note": "Its form leaves a lasting rearrangement of the film. Its form is of a sort that usually isn't the lowest at this charge.", "r²SCAN": 0.084, "LAK": 0.087, "HSE06": 0.086}, {"note": "Its form leaves a lasting rearrangement of the film. Its form is of a sort that usually isn't the lowest at this charge.", "r²SCAN": 0.072, "LAK": 0.075, "HSE06": 0.074}, {"note": "Its form leaves a lasting rearrangement of the film. Its form is of a sort that usually isn't the lowest at this charge.", "r²SCAN": 0.047, "LAK": 0.048, "HSE06": 0.047}, {"note": "Its form is of a sort that usually isn't the lowest at this charge.", "r²SCAN": 0.037, "LAK": 0.039, "HSE06": 0.038}, {"note": "Its form leaves a lasting rearrangement of the film. Its form is of a sort that usually isn't the lowest at this charge.", "r²SCAN": 0.019, "LAK": 0.02, "HSE06": 0.02}, {"note": "Its form is of a sort that usually isn't the lowest at this charge.", "r²SCAN": 0.05, "LAK": 0.052, "HSE06": 0.052}, {"note": "Its form leaves a lasting rearrangement of the film. Its form is of a sort that usually isn't the lowest at this charge.", "r²SCAN": 0.041, "LAK": 0.042, "HSE06": 0.042}, {"note": "Its form is of a sort that usually isn't the lowest at this charge.", "r²SCAN": 0.055, "LAK": 0.058, "HSE06": 0.057}, {"note": "Its form is of a sort that usually isn't the lowest at this charge. Its form relaxes to another structure in HSE06.", "r²SCAN": 0.037, "LAK": 0.039, "HSE06": 0.039}, {"note": "Its form is of a sort that usually isn't the lowest at this charge.", "r²SCAN": 0.023, "LAK": 0.025, "HSE06": 0.024}, {"note": "Its form is of a sort that usually isn't the lowest at this charge.", "r²SCAN": 0.063, "LAK": 0.065, "HSE06": 0.063}, {"note": "Its form is of a sort that usually isn't the lowest at this charge.", "r²SCAN": 0.041, "LAK": 0.043, "HSE06": 0.042}, {"note": "Its form is of a sort that usually isn't the lowest at this charge.", "r²SCAN": 0.035, "LAK": 0.036, "HSE06": 0.036}, {"note": "Its form leaves a lasting rearrangement of the film. Its form is of a sort that usually isn't the lowest at this charge.", "r²SCAN": 0.058, "LAK": 0.061, "HSE06": 0.059}]}, {"quantity": "the size of ²H's C_Q at a hydroxyl's H at charge −1 (with two electrons trapped on metals), in MHz", "methods_and_checks": ["Plane-wave PAW DFT in VASP 6.6.1, with the potentials In_d, Ga_d_GW, Zn, O and H, at 450 eV, in a periodic amorphous cell of about 72 metal atoms, made self-consistent at the one k-point (¼, ¼, ¼). Each run begins with a rough one in PBEsol, which in a charged cell gives a BRMIX warning, as it starts from neutral atoms. Every run is a single point at a structure that r²SCAN relaxed in our DFT code, in a cell that a learned potential had quenched. A defect's structure is a minimum from a search about one site. It needn't be the lowest there, nor its charge the stable one. The cell has one defect for about 100 O, and a uniform background cancels any charge. Its O are matched to the perfect film's by the least movement, which also names any vacant site, and a distance from the defect is from the nearest of that site and its H. r²SCAN and LAK are meta-GGAs, and HSE06 is a screened hybrid. A quadrupole coupling, as NMR sees it, is C_Q = eQV_zz/h, where V_zz is the largest principal value in size of the electric field gradient at the nucleus, with the atoms at rest and no spin. η is that tensor's asymmetry, from 0 to 1, and near 1 the sign of C_Q means little. Q is 2.85783 for ²H, −25.58 for ¹⁷O, 772 for ¹¹⁵In, 107 for ⁷¹Ga and 122 for ⁶⁷Zn, in mb (Pyykkö, Mol. Phys. 116, 1328, 2018), the last good to 8%. The cores are frozen, so their polarisation is left out. The atoms described are any H, any hydroxyl's O, the nearest metal to any H on metal and, where electrons are trapped, the nearby metal or pair of metals whose spheres gain most s electrons in r²SCAN. Beside an H, those must also match the metals that hold the electrons in our DFT code. If that leaves no O or no metal, the most changed one is added, which is that within 4 Å whose 1s level the defect moves most, up or down. In, Ga and Zn count as bonded to O within 2.65, 2.35 and 2.5 Å, and to H within 2.45, 2.2 and 2.25, and H to O within 1.3. Against PySCF's r²SCAN with all electrons in 11 small molecules, the gradients at In, Ga and Zn were on average 10 to 12% too small with the usual potentials, and 2 to 4% with semicore ones, which free the next s and p shells. With either they were about 4% too small at O, and 3% too large at H. In four cells of amorphous InGaZnO₄, semicore potentials raised In's by 10%, Ga's by 9% and Zn's by 4%. No value here is corrected for that. In five defects' cells with the usual potentials, a cutoff of 600 eV or four k-points moved an element's in r²SCAN by under 1% on average. No larger cell was tried, and no second code has repeated a film. Against seven measured couplings of Zn, Ga and O in crystalline oxides and hydroxides, r²SCAN's median miss was 20%, which misses our bar of 15%, LAK's 20% and HSE06's 18%. r²SCAN's were 20 to 26% too small at three Ga, 43% at the one Zn, and up to 17% too large at three O. With semicore potentials, which we tried afterwards, its median miss was 18%. We found none at In or H, or in a film."], "members": [{"note": "Its form is shallow in r²SCAN, and may ionise in a larger cell. Its form leaves a lasting rearrangement of the film. Its form is of a sort that in HSE06 is almost never as stable as charge +1, except in Ga-rich films with no In. Its form relaxes to another structure in HSE06.", "r²SCAN": 0.277, "LAK": 0.278, "HSE06": 0.279}, {"note": "Its form is shallow in r²SCAN, and may ionise in a larger cell. Its form leaves a lasting rearrangement of the film. Its form is of a sort that in HSE06 is almost never as stable as charge +1, except in Ga-rich films with no In.", "r²SCAN": 0.218, "LAK": 0.216, "HSE06": 0.218}, {"note": "Its form is shallow in r²SCAN, and may ionise in a larger cell. Its form leaves a lasting rearrangement of the film. Its form is of a sort that in HSE06 is almost never as stable as charge +1, except in Ga-rich films with no In.", "HSE06": 0.285}, {"note": "Its form leaves a lasting rearrangement of the film. Its form is of a sort that in HSE06 is almost never as stable as charge +1, except in Ga-rich films with no In. Its form relaxes to another structure in HSE06.", "r²SCAN": 0.183, "LAK": 0.179, "HSE06": 0.184}, {"note": "Its form is shallow in r²SCAN, and may ionise in a larger cell. Its form lies over another that a wider search found at its site. Its form is of a sort that in HSE06 is almost never as stable as charge +1, except in Ga-rich films with no In.", "r²SCAN": 0.256, "LAK": 0.255, "HSE06": 0.258}, {"note": "Its form is shallow in r²SCAN, and may ionise in a larger cell. Its form leaves a lasting rearrangement of the film. Its form is of a sort that in HSE06 is almost never as stable as charge +1, except in Ga-rich films with no In."}, {"note": "Its form is shallow in r²SCAN, and may ionise in a larger cell. Its form leaves a lasting rearrangement of the film. Its form is of a sort that in HSE06 is almost never as stable as charge +1, except in Ga-rich films with no In.", "r²SCAN": 0.24, "LAK": 0.239, "HSE06": 0.241}, {"note": "Its form is shallow in r²SCAN, and may ionise in a larger cell. Its form leaves a lasting rearrangement of the film. Its form lies over another that a wider search found at its site. Its form is of a sort that in HSE06 is almost never as stable as charge +1, except in Ga-rich films with no In.", "r²SCAN": 0.211, "LAK": 0.208, "HSE06": 0.212}, {"note": "Its form is shallow in r²SCAN, and may ionise in a larger cell. Its form leaves a lasting rearrangement of the film. Its form is of a sort that in HSE06 is almost never as stable as charge +1, except in Ga-rich films with no In."}, {"note": "Its form is shallow in r²SCAN, and may ionise in a larger cell. Its form is of a sort that in HSE06 is almost never as stable as charge +1, except in Ga-rich films with no In.", "r²SCAN": 0.247, "LAK": 0.246, "HSE06": 0.249}, {"note": "Its form is shallow in r²SCAN, and may ionise in a larger cell. Its form leaves a lasting rearrangement of the film. Its form is of a sort that in HSE06 is almost never as stable as charge +1, except in Ga-rich films with no In.", "r²SCAN": 0.203, "LAK": 0.201, "HSE06": 0.204}, {"note": "Its form is shallow in r²SCAN, and may ionise in a larger cell. Its form is of a sort that in HSE06 is almost never as stable as charge +1, except in Ga-rich films with no In.", "r²SCAN": 0.222, "LAK": 0.221, "HSE06": 0.225}, {"note": "Its form is shallow in r²SCAN, and may ionise in a larger cell. Its form leaves a lasting rearrangement of the film. Its form lies over another that a wider search found at its site. Its form is of a sort that in HSE06 is almost never as stable as charge +1, except in Ga-rich films with no In.", "r²SCAN": 0.212, "LAK": 0.21, "HSE06": 0.213}, {"note": "Its form is shallow in r²SCAN, and may ionise in a larger cell. Its form leaves a lasting rearrangement of the film. Its form is of a sort that in HSE06 is almost never as stable as charge +1, except in Ga-rich films with no In.", "r²SCAN": 0.204, "LAK": 0.202, "HSE06": 0.206}, {"note": "Its form is shallow in r²SCAN, and may ionise in a larger cell. Its form leaves a lasting rearrangement of the film. Its form is of a sort that in HSE06 is almost never as stable as charge +1, except in Ga-rich films with no In.", "r²SCAN": 0.206, "LAK": 0.205, "HSE06": 0.207}, {"note": "Its form is shallow in r²SCAN, and may ionise in a larger cell. Its form leaves a lasting rearrangement of the film. Its form is of a sort that in HSE06 is almost never as stable as charge +1, except in Ga-rich films with no In.", "r²SCAN": 0.291, "LAK": 0.291, "HSE06": 0.294}, {"note": "Its form is shallow in r²SCAN, and may ionise in a larger cell. Its form is of a sort that in HSE06 is almost never as stable as charge +1, except in Ga-rich films with no In.", "r²SCAN": 0.289, "LAK": 0.289, "HSE06": 0.291}, {"note": "Its form leaves a lasting rearrangement of the film. Its form is of a sort that in HSE06 is almost never as stable as charge +1, except in Ga-rich films with no In.", "r²SCAN": 0.22, "LAK": 0.219, "HSE06": 0.221}, {"note": "Its form is shallow in r²SCAN, and may ionise in a larger cell. Its form lies over another that a wider search found at its site. Its form is of a sort that in HSE06 is almost never as stable as charge +1, except in Ga-rich films with no In. Its form relaxes to another structure in HSE06.", "r²SCAN": 0.303, "LAK": 0.304, "HSE06": 0.305}, {"note": "Its form is shallow in r²SCAN, and may ionise in a larger cell. Its form leaves a lasting rearrangement of the film. Its form is of a sort that in HSE06 is almost never as stable as charge +1, except in Ga-rich films with no In.", "r²SCAN": 0.185, "LAK": 0.182, "HSE06": 0.186}, {"note": "Its form is shallow in r²SCAN, and may ionise in a larger cell. Its form lies over another that a wider search found at its site. Its form is of a sort that in HSE06 is almost never as stable as charge +1, except in Ga-rich films with no In.", "r²SCAN": 0.144, "LAK": 0.14, "HSE06": 0.144}, {"note": "Its form is shallow in r²SCAN, and may ionise in a larger cell. Its form is of a sort that in HSE06 is almost never as stable as charge +1, except in Ga-rich films with no In.", "r²SCAN": 0.266, "LAK": 0.266, "HSE06": 0.268}, {"note": "Its form is shallow in r²SCAN, and may ionise in a larger cell. Its form leaves a lasting rearrangement of the film. Its form lies over another that a wider search found at its site. Its form is of a sort that in HSE06 is almost never as stable as charge +1, except in Ga-rich films with no In.", "r²SCAN": 0.14, "LAK": 0.135, "HSE06": 0.14}, {"note": "Its form leaves a lasting rearrangement of the film. Its form is of a sort that in HSE06 is almost never as stable as charge +1, except in Ga-rich films with no In.", "r²SCAN": 0.272, "LAK": 0.272, "HSE06": 0.273}, {"note": "Its form is shallow in r²SCAN, and may ionise in a larger cell. Its form leaves a lasting rearrangement of the film. Its form lies over another that a wider search found at its site. Its form is of a sort that in HSE06 is almost never as stable as charge +1, except in Ga-rich films with no In. Its form relaxes to another structure in HSE06.", "HSE06": 0.285}, {"note": "Its form is of a sort that in HSE06 is almost never as stable as charge +1, except in Ga-rich films with no In.", "r²SCAN": 0.291, "LAK": 0.292, "HSE06": 0.293}, {"note": "Its form is shallow in r²SCAN, and may ionise in a larger cell. Its form leaves a lasting rearrangement of the film. Its form lies over another that a wider search found at its site. Its form is of a sort that in HSE06 is almost never as stable as charge +1, except in Ga-rich films with no In.", "r²SCAN": 0.208, "LAK": 0.205, "HSE06": 0.208}, {"note": "Its form leaves a lasting rearrangement of the film. Its form is of a sort that in HSE06 is almost never as stable as charge +1, except in Ga-rich films with no In.", "r²SCAN": 0.219, "LAK": 0.217, "HSE06": 0.22}, {"note": "Its form is shallow in r²SCAN, and may ionise in a larger cell. Its form is of a sort that in HSE06 is almost never as stable as charge +1, except in Ga-rich films with no In.", "r²SCAN": 0.251, "LAK": 0.251, "HSE06": 0.252}, {"note": "Its form is shallow in r²SCAN, and may ionise in a larger cell. Its form leaves a lasting rearrangement of the film. Its form lies over another that a wider search found at its site. Its form is of a sort that in HSE06 is almost never as stable as charge +1, except in Ga-rich films with no In.", "r²SCAN": 0.14, "LAK": 0.134, "HSE06": 0.14}, {"note": "Its form is shallow in r²SCAN, and may ionise in a larger cell. Its form leaves a lasting rearrangement of the film. Its form is of a sort that in HSE06 is almost never as stable as charge +1, except in Ga-rich films with no In.", "r²SCAN": 0.275, "LAK": 0.275, "HSE06": 0.277}, {"note": "Its form is shallow in r²SCAN, and may ionise in a larger cell. Its form leaves a lasting rearrangement of the film. Its form lies over another that a wider search found at its site. Its form is of a sort that in HSE06 is almost never as stable as charge +1, except in Ga-rich films with no In.", "LAK": 0.231}, {"note": "Its form leaves a lasting rearrangement of the film. Its form lies over another that a wider search found at its site. Its form is of a sort that in HSE06 is almost never as stable as charge +1, except in Ga-rich films with no In.", "r²SCAN": 0.298, "LAK": 0.298, "HSE06": 0.3}, {"note": "Its form leaves a lasting rearrangement of the film. Its form is of a sort that in HSE06 is almost never as stable as charge +1, except in Ga-rich films with no In.", "r²SCAN": 0.3, "LAK": 0.301, "HSE06": 0.303}, {"note": "Its form is shallow in r²SCAN, and may ionise in a larger cell. Its form leaves a lasting rearrangement of the film. Its form is of a sort that in HSE06 is almost never as stable as charge +1, except in Ga-rich films with no In.", "r²SCAN": 0.146, "LAK": 0.142, "HSE06": 0.146}]}, {"quantity": "the size of ²H's C_Q at a hydroxyl's H at charge +1, in MHz", "methods_and_checks": ["Plane-wave PAW DFT in VASP 6.6.1, with the potentials In_d, Ga_d_GW, Zn, O and H, at 450 eV, in a periodic amorphous cell of about 72 metal atoms, made self-consistent at the one k-point (¼, ¼, ¼). Each run begins with a rough one in PBEsol, which in a charged cell gives a BRMIX warning, as it starts from neutral atoms. Every run is a single point at a structure that r²SCAN relaxed in our DFT code, in a cell that a learned potential had quenched. A defect's structure is a minimum from a search about one site. It needn't be the lowest there, nor its charge the stable one. The cell has one defect for about 100 O, and a uniform background cancels any charge. Its O are matched to the perfect film's by the least movement, which also names any vacant site, and a distance from the defect is from the nearest of that site and its H. r²SCAN and LAK are meta-GGAs, and HSE06 is a screened hybrid. A quadrupole coupling, as NMR sees it, is C_Q = eQV_zz/h, where V_zz is the largest principal value in size of the electric field gradient at the nucleus, with the atoms at rest and no spin. η is that tensor's asymmetry, from 0 to 1, and near 1 the sign of C_Q means little. Q is 2.85783 for ²H, −25.58 for ¹⁷O, 772 for ¹¹⁵In, 107 for ⁷¹Ga and 122 for ⁶⁷Zn, in mb (Pyykkö, Mol. Phys. 116, 1328, 2018), the last good to 8%. The cores are frozen, so their polarisation is left out. The atoms described are any H, any hydroxyl's O, the nearest metal to any H on metal and, where electrons are trapped, the nearby metal or pair of metals whose spheres gain most s electrons in r²SCAN. Beside an H, those must also match the metals that hold the electrons in our DFT code. If that leaves no O or no metal, the most changed one is added, which is that within 4 Å whose 1s level the defect moves most, up or down. In, Ga and Zn count as bonded to O within 2.65, 2.35 and 2.5 Å, and to H within 2.45, 2.2 and 2.25, and H to O within 1.3. Against PySCF's r²SCAN with all electrons in 11 small molecules, the gradients at In, Ga and Zn were on average 10 to 12% too small with the usual potentials, and 2 to 4% with semicore ones, which free the next s and p shells. With either they were about 4% too small at O, and 3% too large at H. In four cells of amorphous InGaZnO₄, semicore potentials raised In's by 10%, Ga's by 9% and Zn's by 4%. No value here is corrected for that. In five defects' cells with the usual potentials, a cutoff of 600 eV or four k-points moved an element's in r²SCAN by under 1% on average. No larger cell was tried, and no second code has repeated a film. Against seven measured couplings of Zn, Ga and O in crystalline oxides and hydroxides, r²SCAN's median miss was 20%, which misses our bar of 15%, LAK's 20% and HSE06's 18%. r²SCAN's were 20 to 26% too small at three Ga, 43% at the one Zn, and up to 17% too large at three O. With semicore potentials, which we tried afterwards, its median miss was 18%. We found none at In or H, or in a film."], "members": [{"r²SCAN": 0.185, "LAK": 0.182, "HSE06": 0.185}, {"r²SCAN": 0.207, "LAK": 0.205, "HSE06": 0.208}, {"note": "Its form relaxes to another structure in HSE06.", "r²SCAN": 0.244, "LAK": 0.243, "HSE06": 0.245}, {"r²SCAN": 0.108, "LAK": 0.101, "HSE06": 0.107}, {"r²SCAN": 0.282}, {"r²SCAN": 0.261, "LAK": 0.26, "HSE06": 0.262}, {"r²SCAN": 0.266, "LAK": 0.266, "HSE06": 0.267}, {"note": "Its form lies over another that a wider search found at its site.", "r²SCAN": 0.29, "LAK": 0.29, "HSE06": 0.292}, {"r²SCAN": 0.251, "LAK": 0.25, "HSE06": 0.253}, {"note": "Its form leaves a lasting rearrangement of the film.", "r²SCAN": 0.241, "LAK": 0.24, "HSE06": 0.242}, {"r²SCAN": 0.275, "LAK": 0.274, "HSE06": 0.277}, {"note": "Its form leaves a lasting rearrangement of the film.", "r²SCAN": 0.223, "LAK": 0.222, "HSE06": 0.224}, {"r²SCAN": 0.207, "LAK": 0.205, "HSE06": 0.208}, {"r²SCAN": 0.233, "HSE06": 0.233}, {"r²SCAN": 0.298, "LAK": 0.299, "HSE06": 0.299}, {"r²SCAN": 0.206, "LAK": 0.204, "HSE06": 0.206}, {"r²SCAN": 0.292, "LAK": 0.293, "HSE06": 0.294}, {"r²SCAN": 0.16, "LAK": 0.156, "HSE06": 0.16}, {"r²SCAN": 0.224, "LAK": 0.222, "HSE06": 0.225}, {"r²SCAN": 0.261, "LAK": 0.259, "HSE06": 0.263}, {"r²SCAN": 0.246, "LAK": 0.246, "HSE06": 0.248}, {"note": "Its form lies over another that a wider search found at its site. Its form relaxes to another structure in HSE06.", "r²SCAN": 0.287, "LAK": 0.287, "HSE06": 0.288}, {"LAK": 0.235, "HSE06": 0.238}, {"note": "Its form relaxes to another structure in HSE06.", "r²SCAN": 0.272, "LAK": 0.271, "HSE06": 0.274}, {"r²SCAN": 0.211, "LAK": 0.209, "HSE06": 0.212}, {"note": "Its form lies over another that a wider search found at its site.", "r²SCAN": 0.273, "LAK": 0.273, "HSE06": 0.275}, {"note": "Its form leaves a lasting rearrangement of the film. Its form lies over another that a wider search found at its site.", "r²SCAN": 0.275, "LAK": 0.275, "HSE06": 0.276}, {"LAK": 0.235, "HSE06": 0.238}, {"r²SCAN": 0.139, "LAK": 0.134, "HSE06": 0.138}]}, {"quantity": "the size of ¹¹⁵In's C_Q at a metal with a share of the trapped electrons at charge −1 (with two electrons trapped on metals), in MHz", "methods_and_checks": ["Plane-wave PAW DFT in VASP 6.6.1, with the potentials In_d, Ga_d_GW, Zn, O and H, at 450 eV, in a periodic amorphous cell of about 72 metal atoms, made self-consistent at the one k-point (¼, ¼, ¼). Each run begins with a rough one in PBEsol, which in a charged cell gives a BRMIX warning, as it starts from neutral atoms. Every run is a single point at a structure that r²SCAN relaxed in our DFT code, in a cell that a learned potential had quenched. A defect's structure is a minimum from a search about one site. It needn't be the lowest there, nor its charge the stable one. The cell has one defect for about 100 O, and a uniform background cancels any charge. Its O are matched to the perfect film's by the least movement, which also names any vacant site, and a distance from the defect is from the nearest of that site and its H. r²SCAN and LAK are meta-GGAs, and HSE06 is a screened hybrid. A quadrupole coupling, as NMR sees it, is C_Q = eQV_zz/h, where V_zz is the largest principal value in size of the electric field gradient at the nucleus, with the atoms at rest and no spin. η is that tensor's asymmetry, from 0 to 1, and near 1 the sign of C_Q means little. Q is 2.85783 for ²H, −25.58 for ¹⁷O, 772 for ¹¹⁵In, 107 for ⁷¹Ga and 122 for ⁶⁷Zn, in mb (Pyykkö, Mol. Phys. 116, 1328, 2018), the last good to 8%. The cores are frozen, so their polarisation is left out. The atoms described are any H, any hydroxyl's O, the nearest metal to any H on metal and, where electrons are trapped, the nearby metal or pair of metals whose spheres gain most s electrons in r²SCAN. Beside an H, those must also match the metals that hold the electrons in our DFT code. If that leaves no O or no metal, the most changed one is added, which is that within 4 Å whose 1s level the defect moves most, up or down. In, Ga and Zn count as bonded to O within 2.65, 2.35 and 2.5 Å, and to H within 2.45, 2.2 and 2.25, and H to O within 1.3. Against PySCF's r²SCAN with all electrons in 11 small molecules, the gradients at In, Ga and Zn were on average 10 to 12% too small with the usual potentials, and 2 to 4% with semicore ones, which free the next s and p shells. With either they were about 4% too small at O, and 3% too large at H. In four cells of amorphous InGaZnO₄, semicore potentials raised In's by 10%, Ga's by 9% and Zn's by 4%. No value here is corrected for that. In five defects' cells with the usual potentials, a cutoff of 600 eV or four k-points moved an element's in r²SCAN by under 1% on average. No larger cell was tried, and no second code has repeated a film. Against seven measured couplings of Zn, Ga and O in crystalline oxides and hydroxides, r²SCAN's median miss was 20%, which misses our bar of 15%, LAK's 20% and HSE06's 18%. r²SCAN's were 20 to 26% too small at three Ga, 43% at the one Zn, and up to 17% too large at three O. With semicore potentials, which we tried afterwards, its median miss was 18%. We found none at In or H, or in a film."], "members": [{"note": "Its form is shallow in r²SCAN, and may ionise in a larger cell. Its form leaves a lasting rearrangement of the film. Its form is of a sort that in HSE06 is almost never as stable as charge +1, except in Ga-rich films with no In. Its form relaxes to another structure in HSE06.", "r²SCAN": 114.0, "LAK": 112.0, "HSE06": 117.0}, {"note": "Its form is shallow in r²SCAN, and may ionise in a larger cell. Its form leaves a lasting rearrangement of the film. Its form is of a sort that in HSE06 is almost never as stable as charge +1, except in Ga-rich films with no In. Its form relaxes to another structure in HSE06.", "r²SCAN": 340.0, "LAK": 358.0}, {"member": "cell 1, site 159, In 56 (4 O)", "note": "Its form is shallow in r²SCAN, and may ionise in a larger cell. Its form leaves a lasting rearrangement of the film. Its form is of a sort that in HSE06 is almost never as stable as charge +1, except in Ga-rich films with no In.", "r²SCAN": 144.0, "HSE06": 153.0}, {"member": "cell 1, site 159, In 59 (4 O)", "note": "Its form is shallow in r²SCAN, and may ionise in a larger cell. Its form leaves a lasting rearrangement of the film. Its form is of a sort that in HSE06 is almost never as stable as charge +1, except in Ga-rich films with no In.", "r²SCAN": 204.0, "LAK": 206.0, "HSE06": 218.0}, {"member": "cell 1, site 163, In 11 (4 O)", "note": "Its form is shallow in r²SCAN, and may ionise in a larger cell. Its form leaves a lasting rearrangement of the film. Its form is of a sort that in HSE06 is almost never as stable as charge +1, except in Ga-rich films with no In.", "r²SCAN": 221.0, "LAK": 214.0}, {"member": "cell 1, site 163, In 64 (4 O)", "note": "Its form is shallow in r²SCAN, and may ionise in a larger cell. Its form leaves a lasting rearrangement of the film. Its form is of a sort that in HSE06 is almost never as stable as charge +1, except in Ga-rich films with no In.", "r²SCAN": 155.0, "LAK": 159.0, "HSE06": 170.0}, {"member": "cell 1, site 90, In 21 (4 O)", "note": "Its form leaves a lasting rearrangement of the film. Its form is of a sort that in HSE06 is almost never as stable as charge +1, except in Ga-rich films with no In. Its form relaxes to another structure in HSE06.", "r²SCAN": 219.0, "LAK": 226.0}, {"member": "cell 1, site 90, In 4 (4 O)", "note": "Its form leaves a lasting rearrangement of the film. Its form is of a sort that in HSE06 is almost never as stable as charge +1, except in Ga-rich films with no In. Its form relaxes to another structure in HSE06.", "r²SCAN": 360.0, "LAK": 364.0, "HSE06": 382.0}, {"member": "cell 2, site 110, In 51 (5 O)", "note": "Its form is shallow in r²SCAN, and may ionise in a larger cell. Its form lies over another that a wider search found at its site. Its form is of a sort that in HSE06 is almost never as stable as charge +1, except in Ga-rich films with no In.", "r²SCAN": 245.0, "LAK": 261.0, "HSE06": 263.0}, {"member": "cell 2, site 110, In 54 (4 O)", "note": "Its form is shallow in r²SCAN, and may ionise in a larger cell. Its form lies over another that a wider search found at its site. Its form is of a sort that in HSE06 is almost never as stable as charge +1, except in Ga-rich films with no In.", "r²SCAN": 237.0, "LAK": 237.0, "HSE06": 247.0}, {"note": "Its form is shallow in r²SCAN, and may ionise in a larger cell. Its form leaves a lasting rearrangement of the film. Its form is of a sort that in HSE06 is almost never as stable as charge +1, except in Ga-rich films with no In."}, {"note": "Its form is shallow in r²SCAN, and may ionise in a larger cell. Its form leaves a lasting rearrangement of the film. Its form is of a sort that in HSE06 is almost never as stable as charge +1, except in Ga-rich films with no In."}, {"member": "cell 2, site 161, In 18 (4 O)", "note": "Its form is shallow in r²SCAN, and may ionise in a larger cell. Its form leaves a lasting rearrangement of the film. Its form is of a sort that in HSE06 is almost never as stable as charge +1, except in Ga-rich films with no In.", "r²SCAN": 195.0, "LAK": 181.0, "HSE06": 198.0}, {"member": "cell 2, site 161, In 43 (4 O)", "note": "Its form is shallow in r²SCAN, and may ionise in a larger cell. Its form leaves a lasting rearrangement of the film. Its form is of a sort that in HSE06 is almost never as stable as charge +1, except in Ga-rich films with no In.", "r²SCAN": 293.0, "LAK": 292.0, "HSE06": 311.0}, {"member": "cell 2, site 78, In 19 (4 O)", "note": "Its form is shallow in r²SCAN, and may ionise in a larger cell. Its form leaves a lasting rearrangement of the film. Its form lies over another that a wider search found at its site. Its form is of a sort that in HSE06 is almost never as stable as charge +1, except in Ga-rich films with no In.", "r²SCAN": 204.0, "LAK": 224.0, "HSE06": 220.0}, {"member": "cell 2, site 78, In 52 (4 O)", "note": "Its form is shallow in r²SCAN, and may ionise in a larger cell. Its form leaves a lasting rearrangement of the film. Its form lies over another that a wider search found at its site. Its form is of a sort that in HSE06 is almost never as stable as charge +1, except in Ga-rich films with no In.", "r²SCAN": 109.0, "LAK": 125.0, "HSE06": 119.0}, {"member": "cell 2, site 78, from a later search, In 44 (4 O)", "note": "Its form is shallow in r²SCAN, and may ionise in a larger cell. Its form leaves a lasting rearrangement of the film. Its form is of a sort that in HSE06 is almost never as stable as charge +1, except in Ga-rich films with no In."}, {"member": "cell 3, site 100, In 50 (3 O)", "note": "Its form is shallow in r²SCAN, and may ionise in a larger cell. Its form is of a sort that in HSE06 is almost never as stable as charge +1, except in Ga-rich films with no In.", "r²SCAN": 233.0, "LAK": 241.0, "HSE06": 250.0}, {"member": "cell 3, site 100, In 62 (4 O)", "note": "Its form is shallow in r²SCAN, and may ionise in a larger cell. Its form is of a sort that in HSE06 is almost never as stable as charge +1, except in Ga-rich films with no In.", "r²SCAN": 342.0, "LAK": 343.0}, {"member": "cell 3, site 153, In 12 (4 O)", "note": "Its form is shallow in r²SCAN, and may ionise in a larger cell. Its form leaves a lasting rearrangement of the film. Its form is of a sort that in HSE06 is almost never as stable as charge +1, except in Ga-rich films with no In.", "r²SCAN": 292.0, "LAK": 298.0, "HSE06": 312.0}, {"member": "cell 3, site 153, In 69 (4 O)", "note": "Its form is shallow in r²SCAN, and may ionise in a larger cell. Its form leaves a lasting rearrangement of the film. Its form is of a sort that in HSE06 is almost never as stable as charge +1, except in Ga-rich films with no In.", "r²SCAN": 121.0, "LAK": 110.0, "HSE06": 122.0}, {"member": "cell 3, site 165, In 0 (5 O)", "note": "Its form is shallow in r²SCAN, and may ionise in a larger cell. Its form is of a sort that in HSE06 is almost never as stable as charge +1, except in Ga-rich films with no In.", "r²SCAN": 63.0, "LAK": 59.0, "HSE06": 64.0}, {"member": "cell 3, site 165, In 34 (4 O)", "note": "Its form is shallow in r²SCAN, and may ionise in a larger cell. Its form is of a sort that in HSE06 is almost never as stable as charge +1, except in Ga-rich films with no In.", "r²SCAN": 195.0, "LAK": 219.0, "HSE06": 218.0}, {"member": "cell 3, site 75, In 47 (4 O)", "note": "Its form is shallow in r²SCAN, and may ionise in a larger cell. Its form leaves a lasting rearrangement of the film. Its form lies over another that a wider search found at its site. Its form is of a sort that in HSE06 is almost never as stable as charge +1, except in Ga-rich films with no In.", "r²SCAN": 190.0, "LAK": 209.0, "HSE06": 207.0}, {"member": "cell 3, site 75, In 6 (4 O)", "note": "Its form is shallow in r²SCAN, and may ionise in a larger cell. Its form leaves a lasting rearrangement of the film. Its form lies over another that a wider search found at its site. Its form is of a sort that in HSE06 is almost never as stable as charge +1, except in Ga-rich films with no In.", "r²SCAN": 311.0, "LAK": 319.0, "HSE06": 332.0}, {"member": "cell 3, site 75, from a search of the whole cell, In 0 (5 O)", "note": "Its form is shallow in r²SCAN, and may ionise in a larger cell. Its form leaves a lasting rearrangement of the film. Its form is of a sort that in HSE06 is almost never as stable as charge +1, except in Ga-rich films with no In.", "r²SCAN": 141.0, "LAK": 140.0, "HSE06": 149.0}, {"member": "cell 3, site 75, from a search of the whole cell, In 34 (4 O)", "note": "Its form is shallow in r²SCAN, and may ionise in a larger cell. Its form leaves a lasting rearrangement of the film. Its form is of a sort that in HSE06 is almost never as stable as charge +1, except in Ga-rich films with no In.", "r²SCAN": 206.0, "LAK": 229.0, "HSE06": 228.0}, {"member": "cell 4, site 104, In 10 (3 O)", "note": "Its form is shallow in r²SCAN, and may ionise in a larger cell. Its form leaves a lasting rearrangement of the film. Its form is of a sort that in HSE06 is almost never as stable as charge +1, except in Ga-rich films with no In.", "r²SCAN": 171.0, "LAK": 181.0, "HSE06": 185.0}, {"member": "cell 4, site 116, In 45 (5 O)", "note": "Its form is shallow in r²SCAN, and may ionise in a larger cell. Its form leaves a lasting rearrangement of the film. Its form is of a sort that in HSE06 is almost never as stable as charge +1, except in Ga-rich films with no In.", "r²SCAN": 217.0, "LAK": 223.0}, {"member": "cell 4, site 116, In 54 (5 O)", "note": "Its form is shallow in r²SCAN, and may ionise in a larger cell. Its form leaves a lasting rearrangement of the film. Its form is of a sort that in HSE06 is almost never as stable as charge +1, except in Ga-rich films with no In.", "r²SCAN": 190.0, "LAK": 196.0, "HSE06": 205.0}, {"member": "cell 4, site 143, In 67 (4 O)", "note": "Its form is shallow in r²SCAN, and may ionise in a larger cell. Its form is of a sort that in HSE06 is almost never as stable as charge +1, except in Ga-rich films with no In.", "r²SCAN": 195.0, "LAK": 215.0, "HSE06": 215.0}, {"member": "cell 4, site 148, In 21 (3 O)", "note": "Its form leaves a lasting rearrangement of the film. Its form is of a sort that in HSE06 is almost never as stable as charge +1, except in Ga-rich films with no In.", "r²SCAN": 342.0, "LAK": 347.0, "HSE06": 363.0}, {"member": "cell 4, site 148, In 50 (4 O)", "note": "Its form leaves a lasting rearrangement of the film. Its form is of a sort that in HSE06 is almost never as stable as charge +1, except in Ga-rich films with no In.", "r²SCAN": 292.0, "LAK": 305.0, "HSE06": 311.0}, {"member": "cell 5, site 125, In 40 (4 O)", "note": "Its form is shallow in r²SCAN, and may ionise in a larger cell. Its form lies over another that a wider search found at its site. Its form is of a sort that in HSE06 is almost never as stable as charge +1, except in Ga-rich films with no In. Its form relaxes to another structure in HSE06.", "r²SCAN": 138.0, "LAK": 135.0, "HSE06": 148.0}, {"member": "cell 5, site 125, In 52 (5 O)", "note": "Its form is shallow in r²SCAN, and may ionise in a larger cell. Its form lies over another that a wider search found at its site. Its form is of a sort that in HSE06 is almost never as stable as charge +1, except in Ga-rich films with no In. Its form relaxes to another structure in HSE06.", "r²SCAN": 182.0, "LAK": 203.0, "HSE06": 199.0}, {"member": "cell 5, site 125, from a search of the whole cell, In 27 (4 O)", "note": "Its form is shallow in r²SCAN, and may ionise in a larger cell. Its form leaves a lasting rearrangement of the film. Its form is of a sort that in HSE06 is almost never as stable as charge +1, except in Ga-rich films with no In.", "r²SCAN": 282.0, "LAK": 299.0, "HSE06": 301.0}, {"member": "cell 5, site 125, from a search of the whole cell, In 46 (5 O)", "note": "Its form is shallow in r²SCAN, and may ionise in a larger cell. Its form leaves a lasting rearrangement of the film. Its form is of a sort that in HSE06 is almost never as stable as charge +1, except in Ga-rich films with no In.", "r²SCAN": 296.0, "LAK": 301.0, "HSE06": 311.0}, {"member": "cell 5, site 128, In 2 (4 O)", "note": "Its form is shallow in r²SCAN, and may ionise in a larger cell. Its form lies over another that a wider search found at its site. Its form is of a sort that in HSE06 is almost never as stable as charge +1, except in Ga-rich films with no In.", "r²SCAN": 178.0, "LAK": 184.0, "HSE06": 187.0}, {"member": "cell 5, site 128, In 42 (4 O)", "note": "Its form is shallow in r²SCAN, and may ionise in a larger cell. Its form lies over another that a wider search found at its site. Its form is of a sort that in HSE06 is almost never as stable as charge +1, except in Ga-rich films with no In.", "r²SCAN": 145.0, "LAK": 158.0, "HSE06": 158.0}, {"member": "cell 5, site 128, from a search of the whole cell, In 44 (4 O)", "note": "Its form is shallow in r²SCAN, and may ionise in a larger cell. Its form is of a sort that in HSE06 is almost never as stable as charge +1, except in Ga-rich films with no In.", "r²SCAN": 149.0, "LAK": 128.0, "HSE06": 145.0}, {"member": "cell 5, site 128, from a search of the whole cell, In 45 (4 O)", "note": "Its form is shallow in r²SCAN, and may ionise in a larger cell. Its form is of a sort that in HSE06 is almost never as stable as charge +1, except in Ga-rich films with no In.", "r²SCAN": 132.0, "LAK": 156.0, "HSE06": 151.0}, {"member": "cell 5, site 153, In 40 (4 O)", "note": "Its form is shallow in r²SCAN, and may ionise in a larger cell. Its form leaves a lasting rearrangement of the film. Its form lies over another that a wider search found at its site. Its form is of a sort that in HSE06 is almost never as stable as charge +1, except in Ga-rich films with no In.", "r²SCAN": 148.0, "LAK": 157.0, "HSE06": 160.0}, {"member": "cell 5, site 174, In 24 (4 O)", "note": "Its form leaves a lasting rearrangement of the film. Its form is of a sort that in HSE06 is almost never as stable as charge +1, except in Ga-rich films with no In.", "r²SCAN": 306.0, "LAK": 310.0, "HSE06": 326.0}, {"member": "cell 5, site 174, In 39 (4 O)", "note": "Its form leaves a lasting rearrangement of the film. Its form is of a sort that in HSE06 is almost never as stable as charge +1, except in Ga-rich films with no In.", "r²SCAN": 225.0, "LAK": 238.0, "HSE06": 242.0}, {"member": "cell 6, site 127, In 15 (5 O)", "note": "Its form is shallow in r²SCAN, and may ionise in a larger cell. Its form leaves a lasting rearrangement of the film. Its form lies over another that a wider search found at its site. Its form is of a sort that in HSE06 is almost never as stable as charge +1, except in Ga-rich films with no In. Its form relaxes to another structure in HSE06.", "r²SCAN": 151.0, "LAK": 160.0, "HSE06": 163.0}, {"member": "cell 6, site 127, In 8 (3 O)", "note": "Its form is shallow in r²SCAN, and may ionise in a larger cell. Its form leaves a lasting rearrangement of the film. Its form lies over another that a wider search found at its site. Its form is of a sort that in HSE06 is almost never as stable as charge +1, except in Ga-rich films with no In. Its form relaxes to another structure in HSE06.", "r²SCAN": 291.0, "LAK": 306.0, "HSE06": 316.0}, {"member": "cell 6, site 127, from a search of the whole cell, In 28 (3 O)", "note": "Its form is of a sort that in HSE06 is almost never as stable as charge +1, except in Ga-rich films with no In.", "r²SCAN": 398.0, "LAK": 409.0, "HSE06": 423.0}, {"member": "cell 6, site 127, from a search of the whole cell, In 52 (4 O)", "note": "Its form is of a sort that in HSE06 is almost never as stable as charge +1, except in Ga-rich films with no In.", "r²SCAN": 303.0, "LAK": 318.0, "HSE06": 322.0}, {"member": "cell 6, site 162, In 26 (4 O)", "note": "Its form is shallow in r²SCAN, and may ionise in a larger cell. Its form leaves a lasting rearrangement of the film. Its form lies over another that a wider search found at its site. Its form is of a sort that in HSE06 is almost never as stable as charge +1, except in Ga-rich films with no In.", "r²SCAN": 286.0, "LAK": 304.0, "HSE06": 307.0}, {"member": "cell 6, site 162, from a search of the whole cell, In 18 (5 O)", "note": "Its form leaves a lasting rearrangement of the film. Its form is of a sort that in HSE06 is almost never as stable as charge +1, except in Ga-rich films with no In.", "r²SCAN": 137.0, "LAK": 153.0, "HSE06": 146.0}, {"member": "cell 6, site 162, from a search of the whole cell, In 68 (3 O)", "note": "Its form leaves a lasting rearrangement of the film. Its form is of a sort that in HSE06 is almost never as stable as charge +1, except in Ga-rich films with no In.", "r²SCAN": 286.0, "LAK": 300.0, "HSE06": 308.0}, {"member": "cell 6, site 176, In 23 (4 O)", "note": "Its form is shallow in r²SCAN, and may ionise in a larger cell. Its form is of a sort that in HSE06 is almost never as stable as charge +1, except in Ga-rich films with no In.", "r²SCAN": 171.0, "LAK": 174.0, "HSE06": 181.0}, {"member": "cell 6, site 176, In 65 (4 O)", "note": "Its form is shallow in r²SCAN, and may ionise in a larger cell. Its form is of a sort that in HSE06 is almost never as stable as charge +1, except in Ga-rich films with no In.", "r²SCAN": 154.0, "LAK": 172.0, "HSE06": 174.0}, {"member": "cell 6, site 78, In 53 (4 O)", "note": "Its form is shallow in r²SCAN, and may ionise in a larger cell. Its form leaves a lasting rearrangement of the film. Its form lies over another that a wider search found at its site. Its form is of a sort that in HSE06 is almost never as stable as charge +1, except in Ga-rich films with no In.", "r²SCAN": 134.0, "LAK": 138.0, "HSE06": 142.0}, {"member": "cell 6, site 78, In 59 (4 O)", "note": "Its form is shallow in r²SCAN, and may ionise in a larger cell. Its form leaves a lasting rearrangement of the film. Its form lies over another that a wider search found at its site. Its form is of a sort that in HSE06 is almost never as stable as charge +1, except in Ga-rich films with no In.", "r²SCAN": 224.0, "LAK": 226.0, "HSE06": 235.0}, {"member": "cell 7, site 129, In 24 (3 O)", "note": "Its form is shallow in r²SCAN, and may ionise in a larger cell. Its form leaves a lasting rearrangement of the film. Its form is of a sort that in HSE06 is almost never as stable as charge +1, except in Ga-rich films with no In.", "r²SCAN": 247.0, "LAK": 251.0, "HSE06": 263.0}, {"member": "cell 7, site 157, In 56 (4 O)", "note": "Its form is shallow in r²SCAN, and may ionise in a larger cell. Its form leaves a lasting rearrangement of the film. Its form lies over another that a wider search found at its site. Its form is of a sort that in HSE06 is almost never as stable as charge +1, except in Ga-rich films with no In.", "r²SCAN": 155.0, "LAK": 151.0, "HSE06": 159.0}, {"member": "cell 7, site 78, In 62 (4 O)", "note": "Its form leaves a lasting rearrangement of the film. Its form lies over another that a wider search found at its site. Its form is of a sort that in HSE06 is almost never as stable as charge +1, except in Ga-rich films with no In.", "r²SCAN": 231.0, "LAK": 224.0, "HSE06": 243.0}, {"member": "cell 7, site 78, In 63 (3 O)", "note": "Its form leaves a lasting rearrangement of the film. Its form lies over another that a wider search found at its site. Its form is of a sort that in HSE06 is almost never as stable as charge +1, except in Ga-rich films with no In.", "r²SCAN": 334.0, "LAK": 343.0, "HSE06": 356.0}, {"member": "cell 7, site 78, from a search of the whole cell, In 15 (4 O)", "note": "Its form leaves a lasting rearrangement of the film. Its form is of a sort that in HSE06 is almost never as stable as charge +1, except in Ga-rich films with no In.", "r²SCAN": 267.0, "LAK": 280.0, "HSE06": 286.0}, {"member": "cell 7, site 78, from a search of the whole cell, In 63 (3 O)", "note": "Its form leaves a lasting rearrangement of the film. Its form is of a sort that in HSE06 is almost never as stable as charge +1, except in Ga-rich films with no In.", "r²SCAN": 332.0, "LAK": 335.0, "HSE06": 350.0}, {"member": "cell 7, site 91, In 45 (5 O)", "note": "Its form is shallow in r²SCAN, and may ionise in a larger cell. Its form leaves a lasting rearrangement of the film. Its form is of a sort that in HSE06 is almost never as stable as charge +1, except in Ga-rich films with no In.", "r²SCAN": 221.0, "LAK": 229.0, "HSE06": 237.0}, {"member": "cell 7, site 91, In 54 (5 O)", "note": "Its form is shallow in r²SCAN, and may ionise in a larger cell. Its form leaves a lasting rearrangement of the film. Its form is of a sort that in HSE06 is almost never as stable as charge +1, except in Ga-rich films with no In.", "r²SCAN": 223.0, "LAK": 225.0, "HSE06": 233.0}]}, {"quantity": "the size of ¹¹⁵In's C_Q at the nearest metal to an H on metal at charge −1, in MHz", "methods_and_checks": ["Plane-wave PAW DFT in VASP 6.6.1, with the potentials In_d, Ga_d_GW, Zn, O and H, at 450 eV, in a periodic amorphous cell of about 72 metal atoms, made self-consistent at the one k-point (¼, ¼, ¼). Each run begins with a rough one in PBEsol, which in a charged cell gives a BRMIX warning, as it starts from neutral atoms. Every run is a single point at a structure that r²SCAN relaxed in our DFT code, in a cell that a learned potential had quenched. A defect's structure is a minimum from a search about one site. It needn't be the lowest there, nor its charge the stable one. The cell has one defect for about 100 O, and a uniform background cancels any charge. Its O are matched to the perfect film's by the least movement, which also names any vacant site, and a distance from the defect is from the nearest of that site and its H. r²SCAN and LAK are meta-GGAs, and HSE06 is a screened hybrid. A quadrupole coupling, as NMR sees it, is C_Q = eQV_zz/h, where V_zz is the largest principal value in size of the electric field gradient at the nucleus, with the atoms at rest and no spin. η is that tensor's asymmetry, from 0 to 1, and near 1 the sign of C_Q means little. Q is 2.85783 for ²H, −25.58 for ¹⁷O, 772 for ¹¹⁵In, 107 for ⁷¹Ga and 122 for ⁶⁷Zn, in mb (Pyykkö, Mol. Phys. 116, 1328, 2018), the last good to 8%. The cores are frozen, so their polarisation is left out. The atoms described are any H, any hydroxyl's O, the nearest metal to any H on metal and, where electrons are trapped, the nearby metal or pair of metals whose spheres gain most s electrons in r²SCAN. Beside an H, those must also match the metals that hold the electrons in our DFT code. If that leaves no O or no metal, the most changed one is added, which is that within 4 Å whose 1s level the defect moves most, up or down. In, Ga and Zn count as bonded to O within 2.65, 2.35 and 2.5 Å, and to H within 2.45, 2.2 and 2.25, and H to O within 1.3. Against PySCF's r²SCAN with all electrons in 11 small molecules, the gradients at In, Ga and Zn were on average 10 to 12% too small with the usual potentials, and 2 to 4% with semicore ones, which free the next s and p shells. With either they were about 4% too small at O, and 3% too large at H. In four cells of amorphous InGaZnO₄, semicore potentials raised In's by 10%, Ga's by 9% and Zn's by 4%. No value here is corrected for that. In five defects' cells with the usual potentials, a cutoff of 600 eV or four k-points moved an element's in r²SCAN by under 1% on average. No larger cell was tried, and no second code has repeated a film. Against seven measured couplings of Zn, Ga and O in crystalline oxides and hydroxides, r²SCAN's median miss was 20%, which misses our bar of 15%, LAK's 20% and HSE06's 18%. r²SCAN's were 20 to 26% too small at three Ga, 43% at the one Zn, and up to 17% too large at three O. With semicore potentials, which we tried afterwards, its median miss was 18%. We found none at In or H, or in a film."], "members": [{"note": "Its form leaves a lasting rearrangement of the film. Its form is of a sort that usually isn't the lowest at this charge.", "r²SCAN": 187.0, "LAK": 187.0, "HSE06": 197.0}, {"member": "cell 1, site 159, In 36 (4 O and 1 H)", "note": "Its form is of a sort that usually isn't the lowest at this charge.", "LAK": 125.0, "HSE06": 131.0}, {"member": "cell 1, site 163, In 9 (5 O and 1 H)", "note": "Its form is of a sort that usually isn't the lowest at this charge.", "r²SCAN": 250.0, "LAK": 248.0, "HSE06": 262.0}, {"member": "cell 1, site 90, In 70 (5 O and 1 H)", "note": "Its form is of a sort that usually isn't the lowest at this charge.", "HSE06": 80.0}, {"member": "cell 2, site 110, In 19 (5 O and 1 H)", "note": "Its form is of a sort that usually isn't the lowest at this charge.", "r²SCAN": 188.0, "LAK": 192.0, "HSE06": 194.0}, {"note": "Its form is of a sort that usually isn't the lowest at this charge."}, {"member": "cell 2, site 161, In 67 (5 O and 1 H)", "note": "Its form is of a sort that usually isn't the lowest at this charge.", "r²SCAN": 107.0, "LAK": 107.0, "HSE06": 113.0}, {"member": "cell 2, site 78, In 35 (5 O and 1 H)", "note": "Its form lies over another that a wider search found at its site. Its form is of a sort that usually isn't the lowest at this charge.", "r²SCAN": 201.0, "LAK": 201.0, "HSE06": 213.0}, {"member": "cell 2, site 78, from a later search, In 69 (4 O and 1 H)", "note": "Its form is of a sort that usually isn't the lowest at this charge.", "LAK": 267.0, "HSE06": 279.0}, {"member": "cell 3, site 100, In 40 (4 O and 1 H)", "note": "Its form is of a sort that usually isn't the lowest at this charge.", "r²SCAN": 132.0, "LAK": 136.0, "HSE06": 138.0}, {"member": "cell 3, site 153, In 26 (5 O and 1 H)", "note": "Its form is of a sort that usually isn't the lowest at this charge.", "r²SCAN": 341.0, "LAK": 342.0, "HSE06": 358.0}, {"member": "cell 3, site 165, In 59 (5 O and 1 H)", "note": "Its form is of a sort that usually isn't the lowest at this charge.", "r²SCAN": 241.0, "LAK": 239.0, "HSE06": 253.0}, {"member": "cell 3, site 75, In 34 (4 O and 1 H)", "note": "Its form leaves a lasting rearrangement of the film. Its form is of a sort that usually isn't the lowest at this charge.", "r²SCAN": 193.0, "LAK": 192.0, "HSE06": 200.0}, {"member": "cell 4, site 104, In 42 (5 O and 1 H)", "note": "Its form leaves a lasting rearrangement of the film. Its form is of a sort that usually isn't the lowest at this charge.", "r²SCAN": 322.0, "LAK": 320.0, "HSE06": 336.0}, {"member": "cell 4, site 116, In 52 (4 O and 1 H)", "note": "Its form leaves a lasting rearrangement of the film. Its form is of a sort that usually isn't the lowest at this charge.", "r²SCAN": 281.0, "LAK": 280.0, "HSE06": 294.0}, {"member": "cell 4, site 143, In 24 (5 O and 1 H)", "note": "Its form leaves a lasting rearrangement of the film. Its form is of a sort that usually isn't the lowest at this charge.", "r²SCAN": 221.0, "LAK": 220.0, "HSE06": 231.0}, {"member": "cell 4, site 148, In 55 (6 O and 1 H)", "note": "Its form leaves a lasting rearrangement of the film. Its form is of a sort that usually isn't the lowest at this charge.", "r²SCAN": 221.0, "LAK": 221.0}, {"member": "cell 5, site 125, In 39 (6 O and 1 H)", "note": "Its form is of a sort that usually isn't the lowest at this charge.", "r²SCAN": 184.0, "LAK": 185.0, "HSE06": 194.0}, {"member": "cell 5, site 128, In 58 (6 O and 1 H)", "note": "Its form leaves a lasting rearrangement of the film. Its form is of a sort that usually isn't the lowest at this charge.", "r²SCAN": 157.0, "LAK": 156.0, "HSE06": 164.0}, {"member": "cell 5, site 153, In 63 (5 O and 1 H)", "note": "Its form is of a sort that usually isn't the lowest at this charge.", "r²SCAN": 205.0, "LAK": 202.0, "HSE06": 217.0}, {"member": "cell 5, site 174, In 67 (5 O and 1 H)", "note": "Its form leaves a lasting rearrangement of the film. Its form is of a sort that usually isn't the lowest at this charge.", "r²SCAN": 324.0, "LAK": 325.0, "HSE06": 341.0}, {"member": "cell 6, site 127, In 24 (4 O and 1 H)", "note": "Its form is of a sort that usually isn't the lowest at this charge.", "r²SCAN": 172.0, "LAK": 172.0, "HSE06": 179.0}, {"member": "cell 6, site 162, In 31 (5 O and 1 H)", "note": "Its form is of a sort that usually isn't the lowest at this charge. Its form relaxes to another structure in HSE06.", "r²SCAN": 218.0, "LAK": 220.0}, {"member": "cell 6, site 78, In 65 (4 O and 1 H)", "note": "Its form is of a sort that usually isn't the lowest at this charge.", "r²SCAN": 292.0, "LAK": 285.0, "HSE06": 305.0}, {"member": "cell 7, site 129, In 24 (3 O and 1 H)", "note": "Its form is of a sort that usually isn't the lowest at this charge.", "r²SCAN": 234.0, "LAK": 233.0, "HSE06": 244.0}, {"member": "cell 7, site 157, In 48 (5 O and 1 H)", "note": "Its form is of a sort that usually isn't the lowest at this charge.", "r²SCAN": 84.0, "LAK": 84.0, "HSE06": 89.0}, {"member": "cell 7, site 78, In 15 (4 O and 1 H)", "note": "Its form is of a sort that usually isn't the lowest at this charge.", "r²SCAN": 188.0, "LAK": 188.0, "HSE06": 201.0}, {"member": "cell 7, site 91, In 10 (5 O and 1 H)", "note": "Its form leaves a lasting rearrangement of the film. Its form is of a sort that usually isn't the lowest at this charge.", "r²SCAN": 481.0, "LAK": 473.0, "HSE06": 505.0}]}, {"quantity": "the size of ¹¹⁵In's C_Q at the most changed metal within 4 Å at charge +1, in MHz", "methods_and_checks": ["Plane-wave PAW DFT in VASP 6.6.1, with the potentials In_d, Ga_d_GW, Zn, O and H, at 450 eV, in a periodic amorphous cell of about 72 metal atoms, made self-consistent at the one k-point (¼, ¼, ¼). Each run begins with a rough one in PBEsol, which in a charged cell gives a BRMIX warning, as it starts from neutral atoms. Every run is a single point at a structure that r²SCAN relaxed in our DFT code, in a cell that a learned potential had quenched. A defect's structure is a minimum from a search about one site. It needn't be the lowest there, nor its charge the stable one. The cell has one defect for about 100 O, and a uniform background cancels any charge. Its O are matched to the perfect film's by the least movement, which also names any vacant site, and a distance from the defect is from the nearest of that site and its H. r²SCAN and LAK are meta-GGAs, and HSE06 is a screened hybrid. A quadrupole coupling, as NMR sees it, is C_Q = eQV_zz/h, where V_zz is the largest principal value in size of the electric field gradient at the nucleus, with the atoms at rest and no spin. η is that tensor's asymmetry, from 0 to 1, and near 1 the sign of C_Q means little. Q is 2.85783 for ²H, −25.58 for ¹⁷O, 772 for ¹¹⁵In, 107 for ⁷¹Ga and 122 for ⁶⁷Zn, in mb (Pyykkö, Mol. Phys. 116, 1328, 2018), the last good to 8%. The cores are frozen, so their polarisation is left out. The atoms described are any H, any hydroxyl's O, the nearest metal to any H on metal and, where electrons are trapped, the nearby metal or pair of metals whose spheres gain most s electrons in r²SCAN. Beside an H, those must also match the metals that hold the electrons in our DFT code. If that leaves no O or no metal, the most changed one is added, which is that within 4 Å whose 1s level the defect moves most, up or down. In, Ga and Zn count as bonded to O within 2.65, 2.35 and 2.5 Å, and to H within 2.45, 2.2 and 2.25, and H to O within 1.3. Against PySCF's r²SCAN with all electrons in 11 small molecules, the gradients at In, Ga and Zn were on average 10 to 12% too small with the usual potentials, and 2 to 4% with semicore ones, which free the next s and p shells. With either they were about 4% too small at O, and 3% too large at H. In four cells of amorphous InGaZnO₄, semicore potentials raised In's by 10%, Ga's by 9% and Zn's by 4%. No value here is corrected for that. In five defects' cells with the usual potentials, a cutoff of 600 eV or four k-points moved an element's in r²SCAN by under 1% on average. No larger cell was tried, and no second code has repeated a film. Against seven measured couplings of Zn, Ga and O in crystalline oxides and hydroxides, r²SCAN's median miss was 20%, which misses our bar of 15%, LAK's 20% and HSE06's 18%. r²SCAN's were 20 to 26% too small at three Ga, 43% at the one Zn, and up to 17% too large at three O. With semicore potentials, which we tried afterwards, its median miss was 18%. We found none at In or H, or in a film."], "members": [{"r²SCAN": 285.0, "LAK": 284.0, "HSE06": 299.0}, {"member": "cell 1, site 159, In 8 (6 O)", "r²SCAN": 277.0, "LAK": 276.0, "HSE06": 290.0}, {"member": "cell 1, site 163, In 34 (6 O)", "note": "Its form relaxes to another structure in HSE06.", "r²SCAN": 176.0, "LAK": 176.0, "HSE06": 182.0}, {"member": "cell 1, site 90, In 33 (6 O)", "r²SCAN": 103.0, "LAK": 101.0, "HSE06": 110.0}, {"member": "cell 2, site 110, In 41 (5 O)", "r²SCAN": 277.0, "LAK": 275.0, "HSE06": 295.0}, {"r²SCAN": 215.0, "LAK": 215.0, "HSE06": 228.0}, {"member": "cell 2, site 161, In 5 (5 O)", "r²SCAN": 233.0, "LAK": 231.0, "HSE06": 245.0}, {"member": "cell 2, site 78, In 69 (6 O)", "note": "Its form lies over another that a wider search found at its site.", "r²SCAN": 209.0, "LAK": 210.0, "HSE06": 219.0}, {"member": "cell 2, site 78, from a later search, In 23 (6 O)", "r²SCAN": 173.0, "LAK": 174.0, "HSE06": 181.0}, {"member": "cell 3, site 100, In 50 (4 O)", "note": "Its form leaves a lasting rearrangement of the film.", "r²SCAN": 227.0, "LAK": 226.0, "HSE06": 242.0}, {"member": "cell 3, site 153, In 35 (6 O)", "r²SCAN": 123.0, "LAK": 122.0, "HSE06": 131.0}, {"member": "cell 3, site 165, In 43 (5 O)", "note": "Its form leaves a lasting rearrangement of the film.", "r²SCAN": 191.0, "LAK": 192.0, "HSE06": 203.0}, {"member": "cell 3, site 75, In 28 (5 O)", "r²SCAN": 208.0, "LAK": 207.0, "HSE06": 222.0}, {"member": "cell 4, site 104, In 10 (5 O)", "r²SCAN": 202.0, "LAK": 201.0, "HSE06": 212.0}, {"member": "cell 4, site 116, In 39 (5 O)", "r²SCAN": 81.0, "LAK": 80.0, "HSE06": 84.0}, {"member": "cell 4, site 143, In 24 (5 O)", "r²SCAN": 272.0, "LAK": 269.0, "HSE06": 291.0}, {"member": "cell 4, site 148, In 65 (6 O)", "r²SCAN": 192.0, "LAK": 190.0, "HSE06": 203.0}, {"member": "cell 5, site 125, In 19 (6 O)", "HSE06": 282.0}, {"member": "cell 5, site 128, In 44 (5 O)", "r²SCAN": 203.0, "LAK": 199.0}, {"member": "cell 5, site 153, In 20 (6 O)", "r²SCAN": 183.0, "LAK": 181.0, "HSE06": 195.0}, {"member": "cell 5, site 174, In 55 (5 O)", "r²SCAN": 311.0, "LAK": 309.0, "HSE06": 329.0}, {"member": "cell 6, site 127, In 8 (5 O)", "note": "Its form lies over another that a wider search found at its site. Its form relaxes to another structure in HSE06.", "r²SCAN": 204.0, "LAK": 202.0, "HSE06": 216.0}, {"member": "cell 6, site 162, In 28 (6 O)", "r²SCAN": 212.0, "HSE06": 223.0}, {"member": "cell 6, site 176, In 60 (6 O)", "note": "Its form relaxes to another structure in HSE06.", "r²SCAN": 257.0, "LAK": 255.0, "HSE06": 271.0}, {"member": "cell 6, site 78, In 33 (6 O)", "r²SCAN": 183.0, "LAK": 183.0, "HSE06": 194.0}, {"member": "cell 7, site 129, In 55 (6 O)", "note": "Its form lies over another that a wider search found at its site.", "r²SCAN": 123.0, "LAK": 122.0, "HSE06": 129.0}, {"member": "cell 7, site 157, In 35 (5 O)", "note": "Its form leaves a lasting rearrangement of the film. Its form lies over another that a wider search found at its site.", "r²SCAN": 246.0, "LAK": 246.0, "HSE06": 260.0}, {"member": "cell 7, site 78, In 52 (4 O)", "r²SCAN": 219.0, "LAK": 218.0}, {"member": "cell 7, site 91, In 53 (5 O)", "r²SCAN": 202.0, "LAK": 200.0, "HSE06": 215.0}]}, {"quantity": "the size of ¹⁷O's C_Q at the most changed O within 4 Å at charge −1, in MHz", "methods_and_checks": ["Plane-wave PAW DFT in VASP 6.6.1, with the potentials In_d, Ga_d_GW, Zn, O and H, at 450 eV, in a periodic amorphous cell of about 72 metal atoms, made self-consistent at the one k-point (¼, ¼, ¼). Each run begins with a rough one in PBEsol, which in a charged cell gives a BRMIX warning, as it starts from neutral atoms. Every run is a single point at a structure that r²SCAN relaxed in our DFT code, in a cell that a learned potential had quenched. A defect's structure is a minimum from a search about one site. It needn't be the lowest there, nor its charge the stable one. The cell has one defect for about 100 O, and a uniform background cancels any charge. Its O are matched to the perfect film's by the least movement, which also names any vacant site, and a distance from the defect is from the nearest of that site and its H. r²SCAN and LAK are meta-GGAs, and HSE06 is a screened hybrid. A quadrupole coupling, as NMR sees it, is C_Q = eQV_zz/h, where V_zz is the largest principal value in size of the electric field gradient at the nucleus, with the atoms at rest and no spin. η is that tensor's asymmetry, from 0 to 1, and near 1 the sign of C_Q means little. Q is 2.85783 for ²H, −25.58 for ¹⁷O, 772 for ¹¹⁵In, 107 for ⁷¹Ga and 122 for ⁶⁷Zn, in mb (Pyykkö, Mol. Phys. 116, 1328, 2018), the last good to 8%. The cores are frozen, so their polarisation is left out. The atoms described are any H, any hydroxyl's O, the nearest metal to any H on metal and, where electrons are trapped, the nearby metal or pair of metals whose spheres gain most s electrons in r²SCAN. Beside an H, those must also match the metals that hold the electrons in our DFT code. If that leaves no O or no metal, the most changed one is added, which is that within 4 Å whose 1s level the defect moves most, up or down. In, Ga and Zn count as bonded to O within 2.65, 2.35 and 2.5 Å, and to H within 2.45, 2.2 and 2.25, and H to O within 1.3. Against PySCF's r²SCAN with all electrons in 11 small molecules, the gradients at In, Ga and Zn were on average 10 to 12% too small with the usual potentials, and 2 to 4% with semicore ones, which free the next s and p shells. With either they were about 4% too small at O, and 3% too large at H. In four cells of amorphous InGaZnO₄, semicore potentials raised In's by 10%, Ga's by 9% and Zn's by 4%. No value here is corrected for that. In five defects' cells with the usual potentials, a cutoff of 600 eV or four k-points moved an element's in r²SCAN by under 1% on average. No larger cell was tried, and no second code has repeated a film. Against seven measured couplings of Zn, Ga and O in crystalline oxides and hydroxides, r²SCAN's median miss was 20%, which misses our bar of 15%, LAK's 20% and HSE06's 18%. r²SCAN's were 20 to 26% too small at three Ga, 43% at the one Zn, and up to 17% too large at three O. With semicore potentials, which we tried afterwards, its median miss was 18%. We found none at In or H, or in a film."], "members": [{"note": "Its form leaves a lasting rearrangement of the film. Its form is of a sort that usually isn't the lowest at this charge.", "r²SCAN": 2.39, "LAK": 2.26, "HSE06": 2.5}, {"member": "cell 1, site 159, O 81 (In3)", "note": "Its form is of a sort that usually isn't the lowest at this charge.", "r²SCAN": 3.92, "LAK": 3.57, "HSE06": 4.22}, {"member": "cell 1, site 163, O 138 (In4)", "note": "Its form is of a sort that usually isn't the lowest at this charge.", "r²SCAN": 3.13, "LAK": 2.89, "HSE06": 3.38}, {"note": "Its form is of a sort that usually isn't the lowest at this charge.", "r²SCAN": 2.22, "LAK": 2.19, "HSE06": 2.37}, {"member": "cell 2, site 110, O 169 (In4)", "note": "Its form is of a sort that usually isn't the lowest at this charge.", "r²SCAN": 1.98, "LAK": 1.79, "HSE06": 2.09}, {"note": "Its form is of a sort that usually isn't the lowest at this charge."}, {"member": "cell 2, site 161, O 161 (In4)", "note": "Its form is of a sort that usually isn't the lowest at this charge.", "r²SCAN": 3.49, "LAK": 3.23, "HSE06": 3.66}, {"note": "Its form lies over another that a wider search found at its site. Its form is of a sort that usually isn't the lowest at this charge.", "r²SCAN": 2.0, "LAK": 1.86, "HSE06": 2.15}, {"member": "cell 2, site 78, from a later search, O 103 (In3)", "note": "Its form is of a sort that usually isn't the lowest at this charge.", "r²SCAN": 4.28, "LAK": 3.93, "HSE06": 4.58}, {"member": "cell 3, site 100, O 97 (In3)", "note": "Its form is of a sort that usually isn't the lowest at this charge.", "r²SCAN": 4.58, "LAK": 4.23, "HSE06": 4.84}, {"member": "cell 3, site 153, O 172 (In3)", "note": "Its form is of a sort that usually isn't the lowest at this charge.", "r²SCAN": 4.51, "LAK": 4.14, "HSE06": 4.78}, {"member": "cell 3, site 165, O 131 (In3)", "note": "Its form is of a sort that usually isn't the lowest at this charge.", "r²SCAN": 4.58, "LAK": 4.19, "HSE06": 4.83}, {"member": "cell 3, site 75, O 98 (In4)", "note": "Its form leaves a lasting rearrangement of the film. Its form is of a sort that usually isn't the lowest at this charge.", "r²SCAN": 1.53, "LAK": 1.51, "HSE06": 1.56}, {"member": "cell 4, site 104, O 106 (In3)", "note": "Its form leaves a lasting rearrangement of the film. Its form is of a sort that usually isn't the lowest at this charge.", "r²SCAN": 4.8, "LAK": 4.36, "HSE06": 5.14}, {"member": "cell 4, site 116, O 130 (In3)", "note": "Its form leaves a lasting rearrangement of the film. Its form is of a sort that usually isn't the lowest at this charge.", "r²SCAN": 4.2, "LAK": 3.82, "HSE06": 4.5}, {"member": "cell 4, site 143, O 168 (In4)", "note": "Its form leaves a lasting rearrangement of the film. Its form is of a sort that usually isn't the lowest at this charge.", "r²SCAN": 2.06, "LAK": 1.93, "HSE06": 2.19}, {"member": "cell 4, site 148, O 165 (In4)", "note": "Its form leaves a lasting rearrangement of the film. Its form is of a sort that usually isn't the lowest at this charge.", "r²SCAN": 2.61, "LAK": 2.39, "HSE06": 2.76}, {"member": "cell 5, site 125, O 125 (In4)", "note": "Its form is of a sort that usually isn't the lowest at this charge.", "r²SCAN": 3.23, "LAK": 3.05}, {"member": "cell 5, site 128, O 78 (In4)", "note": "Its form leaves a lasting rearrangement of the film. Its form is of a sort that usually isn't the lowest at this charge.", "r²SCAN": 3.14, "LAK": 2.9, "HSE06": 3.36}, {"member": "cell 5, site 153, O 106 (In3)", "note": "Its form is of a sort that usually isn't the lowest at this charge.", "r²SCAN": 3.92, "LAK": 3.53, "HSE06": 4.25}, {"member": "cell 5, site 174, O 163 (In3)", "note": "Its form leaves a lasting rearrangement of the film. Its form is of a sort that usually isn't the lowest at this charge.", "r²SCAN": 2.93, "LAK": 2.65, "HSE06": 3.2}, {"member": "cell 6, site 127, O 136 (In3)", "note": "Its form is of a sort that usually isn't the lowest at this charge.", "r²SCAN": 4.39, "LAK": 3.97, "HSE06": 4.69}, {"member": "cell 6, site 162, O 157 (In4)", "note": "Its form is of a sort that usually isn't the lowest at this charge. Its form relaxes to another structure in HSE06.", "r²SCAN": 1.54, "LAK": 1.42, "HSE06": 1.66}, {"member": "cell 6, site 78, O 105 (In4)", "note": "Its form is of a sort that usually isn't the lowest at this charge.", "r²SCAN": 4.26, "LAK": 3.99, "HSE06": 4.47}, {"member": "cell 7, site 129, O 162 (In4)", "note": "Its form is of a sort that usually isn't the lowest at this charge.", "r²SCAN": 2.41, "LAK": 2.32, "HSE06": 2.51}, {"member": "cell 7, site 157, O 122 (In4)", "note": "Its form is of a sort that usually isn't the lowest at this charge.", "r²SCAN": 2.67, "LAK": 2.52, "HSE06": 2.8}, {"member": "cell 7, site 78, O 114 (In4)", "note": "Its form is of a sort that usually isn't the lowest at this charge.", "r²SCAN": 0.93, "LAK": 0.91, "HSE06": 0.98}, {"member": "cell 7, site 91, O 112 (In4)", "note": "Its form leaves a lasting rearrangement of the film. Its form is of a sort that usually isn't the lowest at this charge.", "r²SCAN": 3.06, "LAK": 2.92, "HSE06": 3.17}]}, {"quantity": "the size of ¹⁷O's C_Q at a hydroxyl's O at charge +1, in MHz", "methods_and_checks": ["Plane-wave PAW DFT in VASP 6.6.1, with the potentials In_d, Ga_d_GW, Zn, O and H, at 450 eV, in a periodic amorphous cell of about 72 metal atoms, made self-consistent at the one k-point (¼, ¼, ¼). Each run begins with a rough one in PBEsol, which in a charged cell gives a BRMIX warning, as it starts from neutral atoms. Every run is a single point at a structure that r²SCAN relaxed in our DFT code, in a cell that a learned potential had quenched. A defect's structure is a minimum from a search about one site. It needn't be the lowest there, nor its charge the stable one. The cell has one defect for about 100 O, and a uniform background cancels any charge. Its O are matched to the perfect film's by the least movement, which also names any vacant site, and a distance from the defect is from the nearest of that site and its H. r²SCAN and LAK are meta-GGAs, and HSE06 is a screened hybrid. A quadrupole coupling, as NMR sees it, is C_Q = eQV_zz/h, where V_zz is the largest principal value in size of the electric field gradient at the nucleus, with the atoms at rest and no spin. η is that tensor's asymmetry, from 0 to 1, and near 1 the sign of C_Q means little. Q is 2.85783 for ²H, −25.58 for ¹⁷O, 772 for ¹¹⁵In, 107 for ⁷¹Ga and 122 for ⁶⁷Zn, in mb (Pyykkö, Mol. Phys. 116, 1328, 2018), the last good to 8%. The cores are frozen, so their polarisation is left out. The atoms described are any H, any hydroxyl's O, the nearest metal to any H on metal and, where electrons are trapped, the nearby metal or pair of metals whose spheres gain most s electrons in r²SCAN. Beside an H, those must also match the metals that hold the electrons in our DFT code. If that leaves no O or no metal, the most changed one is added, which is that within 4 Å whose 1s level the defect moves most, up or down. In, Ga and Zn count as bonded to O within 2.65, 2.35 and 2.5 Å, and to H within 2.45, 2.2 and 2.25, and H to O within 1.3. Against PySCF's r²SCAN with all electrons in 11 small molecules, the gradients at In, Ga and Zn were on average 10 to 12% too small with the usual potentials, and 2 to 4% with semicore ones, which free the next s and p shells. With either they were about 4% too small at O, and 3% too large at H. In four cells of amorphous InGaZnO₄, semicore potentials raised In's by 10%, Ga's by 9% and Zn's by 4%. No value here is corrected for that. In five defects' cells with the usual potentials, a cutoff of 600 eV or four k-points moved an element's in r²SCAN by under 1% on average. No larger cell was tried, and no second code has repeated a film. Against seven measured couplings of Zn, Ga and O in crystalline oxides and hydroxides, r²SCAN's median miss was 20%, which misses our bar of 15%, LAK's 20% and HSE06's 18%. r²SCAN's were 20 to 26% too small at three Ga, 43% at the one Zn, and up to 17% too large at three O. With semicore potentials, which we tried afterwards, its median miss was 18%. We found none at In or H, or in a film."], "members": [{"r²SCAN": 4.76, "LAK": 5.02, "HSE06": 4.76}, {"member": "cell 1, site 159, O 85 (In3)", "r²SCAN": 4.77, "LAK": 5.08, "HSE06": 4.75}, {"member": "cell 1, site 163, O 114 (In3)", "note": "Its form relaxes to another structure in HSE06.", "r²SCAN": 5.85, "LAK": 6.1, "HSE06": 5.84}, {"member": "cell 1, site 90, O 179 (In3)", "r²SCAN": 2.82, "LAK": 3.15, "HSE06": 2.82}, {"member": "cell 2, site 110, O 165 (In3)", "r²SCAN": 6.41, "LAK": 6.78, "HSE06": 6.3}, {"r²SCAN": 5.36, "LAK": 5.73, "HSE06": 5.3}, {"member": "cell 2, site 161, O 121 (In2)", "r²SCAN": 5.8, "LAK": 6.12, "HSE06": 5.79}, {"member": "cell 2, site 78, O 78 (In3)", "note": "Its form lies over another that a wider search found at its site.", "r²SCAN": 6.03, "LAK": 6.45, "HSE06": 5.93}, {"member": "cell 2, site 78, from a later search, O 78 (In3)", "r²SCAN": 4.73, "LAK": 5.12, "HSE06": 4.7}, {"member": "cell 3, site 100, O 89 (In2)", "note": "Its form leaves a lasting rearrangement of the film.", "r²SCAN": 6.54, "LAK": 6.32, "HSE06": 6.74}, {"member": "cell 3, site 153, O 156 (In4)", "r²SCAN": 4.82, "LAK": 5.23, "HSE06": 4.75}, {"member": "cell 3, site 165, O 165 (In2)", "note": "Its form leaves a lasting rearrangement of the film.", "r²SCAN": 5.05, "LAK": 5.19, "HSE06": 5.13}, {"member": "cell 3, site 75, O 109 (In3)", "r²SCAN": 4.98, "LAK": 4.98, "HSE06": 5.1}, {"member": "cell 4, site 104, O 147 (In3)", "r²SCAN": 5.37, "LAK": 5.51, "HSE06": 5.44}, {"member": "cell 4, site 116, O 133 (In3)", "r²SCAN": 6.33, "LAK": 6.63, "HSE06": 6.32}, {"member": "cell 4, site 143, O 143 (In2)", "r²SCAN": 4.13, "LAK": 4.44, "HSE06": 4.17}, {"member": "cell 4, site 148, O 151 (In3)", "r²SCAN": 5.94, "LAK": 6.25, "HSE06": 5.89}, {"member": "cell 5, site 125, O 105 (In3)", "r²SCAN": 3.53, "LAK": 3.81, "HSE06": 3.52}, {"member": "cell 5, site 128, O 162 (In2)", "r²SCAN": 5.19, "LAK": 5.56, "HSE06": 5.15}, {"member": "cell 5, site 153, O 153 (In3)", "r²SCAN": 5.32, "LAK": 5.69, "HSE06": 5.27}, {"member": "cell 5, site 174, O 108 (In3)", "r²SCAN": 5.79, "LAK": 6.1, "HSE06": 5.77}, {"member": "cell 6, site 127, O 127 (In3)", "note": "Its form lies over another that a wider search found at its site. Its form relaxes to another structure in HSE06.", "r²SCAN": 6.22, "LAK": 6.52, "HSE06": 6.18}, {"member": "cell 6, site 162, O 163 (In3)", "r²SCAN": 4.48, "LAK": 4.78, "HSE06": 4.44}, {"member": "cell 6, site 176, O 176 (In3)", "note": "Its form relaxes to another structure in HSE06.", "r²SCAN": 5.73, "LAK": 6.11, "HSE06": 5.65}, {"member": "cell 6, site 78, O 123 (In3)", "r²SCAN": 4.8, "LAK": 5.18, "HSE06": 4.74}, {"member": "cell 7, site 129, O 116 (In3)", "note": "Its form lies over another that a wider search found at its site.", "r²SCAN": 5.83, "LAK": 6.21, "HSE06": 5.73}, {"member": "cell 7, site 157, O 157 (In3)", "note": "Its form leaves a lasting rearrangement of the film. Its form lies over another that a wider search found at its site.", "r²SCAN": 5.94, "LAK": 6.12, "HSE06": 5.99}, {"member": "cell 7, site 78, O 127 (In2)", "r²SCAN": 5.41, "LAK": 5.69, "HSE06": 5.44}, {"member": "cell 7, site 91, O 110 (In3)", "r²SCAN": 3.33, "LAK": 3.64, "HSE06": 3.29}], "agreement": {"margin": 0.02, "all methods": {"on_each_member's_sign": {"agree": 29, "disagree": 0}, "on_each_pair's_order": {"agree": 363, "disagree": 22, "too_close_to_tell": 21}}, "LAK against r²SCAN": {"on_each_member's_sign": {"agree": 29, "disagree": 0}, "on_each_pair's_order": {"agree": 373, "disagree": 16, "too_close_to_tell": 17}, "mean_absolute_difference_as_percent_of_the_mean_size": 5.7, "mean_absolute_difference_in_changes_between_members_as_percent_of_their_mean_size": 12.3}, "HSE06 against r²SCAN": {"on_each_member's_sign": {"agree": 29, "disagree": 0}, "on_each_pair's_order": {"agree": 390, "disagree": 3, "too_close_to_tell": 13}, "mean_difference": -0.0124, "mean_absolute_difference_as_percent_of_the_mean_size": 1.0, "mean_absolute_difference_in_changes_between_members_as_percent_of_their_mean_size": 7.1}}}, {"quantity": "the size of ¹⁷O's C_Q at a hydroxyl's O at charge −1 (with two electrons trapped on metals), in MHz", "methods_and_checks": ["Plane-wave PAW DFT in VASP 6.6.1, with the potentials In_d, Ga_d_GW, Zn, O and H, at 450 eV, in a periodic amorphous cell of about 72 metal atoms, made self-consistent at the one k-point (¼, ¼, ¼). Each run begins with a rough one in PBEsol, which in a charged cell gives a BRMIX warning, as it starts from neutral atoms. Every run is a single point at a structure that r²SCAN relaxed in our DFT code, in a cell that a learned potential had quenched. A defect's structure is a minimum from a search about one site. It needn't be the lowest there, nor its charge the stable one. The cell has one defect for about 100 O, and a uniform background cancels any charge. Its O are matched to the perfect film's by the least movement, which also names any vacant site, and a distance from the defect is from the nearest of that site and its H. r²SCAN and LAK are meta-GGAs, and HSE06 is a screened hybrid. A quadrupole coupling, as NMR sees it, is C_Q = eQV_zz/h, where V_zz is the largest principal value in size of the electric field gradient at the nucleus, with the atoms at rest and no spin. η is that tensor's asymmetry, from 0 to 1, and near 1 the sign of C_Q means little. Q is 2.85783 for ²H, −25.58 for ¹⁷O, 772 for ¹¹⁵In, 107 for ⁷¹Ga and 122 for ⁶⁷Zn, in mb (Pyykkö, Mol. Phys. 116, 1328, 2018), the last good to 8%. The cores are frozen, so their polarisation is left out. The atoms described are any H, any hydroxyl's O, the nearest metal to any H on metal and, where electrons are trapped, the nearby metal or pair of metals whose spheres gain most s electrons in r²SCAN. Beside an H, those must also match the metals that hold the electrons in our DFT code. If that leaves no O or no metal, the most changed one is added, which is that within 4 Å whose 1s level the defect moves most, up or down. In, Ga and Zn count as bonded to O within 2.65, 2.35 and 2.5 Å, and to H within 2.45, 2.2 and 2.25, and H to O within 1.3. Against PySCF's r²SCAN with all electrons in 11 small molecules, the gradients at In, Ga and Zn were on average 10 to 12% too small with the usual potentials, and 2 to 4% with semicore ones, which free the next s and p shells. With either they were about 4% too small at O, and 3% too large at H. In four cells of amorphous InGaZnO₄, semicore potentials raised In's by 10%, Ga's by 9% and Zn's by 4%. No value here is corrected for that. In five defects' cells with the usual potentials, a cutoff of 600 eV or four k-points moved an element's in r²SCAN by under 1% on average. No larger cell was tried, and no second code has repeated a film. Against seven measured couplings of Zn, Ga and O in crystalline oxides and hydroxides, r²SCAN's median miss was 20%, which misses our bar of 15%, LAK's 20% and HSE06's 18%. r²SCAN's were 20 to 26% too small at three Ga, 43% at the one Zn, and up to 17% too large at three O. With semicore potentials, which we tried afterwards, its median miss was 18%. We found none at In or H, or in a film."], "members": [{"note": "Its form is shallow in r²SCAN, and may ionise in a larger cell. Its form leaves a lasting rearrangement of the film. Its form is of a sort that in HSE06 is almost never as stable as charge +1, except in Ga-rich films with no In. Its form relaxes to another structure in HSE06.", "r²SCAN": 5.67, "LAK": 5.88, "HSE06": 5.7}, {"member": "cell 1, site 159, O 85 (In3)", "note": "Its form is shallow in r²SCAN, and may ionise in a larger cell. Its form leaves a lasting rearrangement of the film. Its form is of a sort that in HSE06 is almost never as stable as charge +1, except in Ga-rich films with no In.", "r²SCAN": 4.65, "LAK": 4.93, "HSE06": 4.73}, {"member": "cell 1, site 163, O 119 (In3)", "note": "Its form is shallow in r²SCAN, and may ionise in a larger cell. Its form leaves a lasting rearrangement of the film. Its form is of a sort that in HSE06 is almost never as stable as charge +1, except in Ga-rich films with no In.", "r²SCAN": 6.32, "LAK": 6.7, "HSE06": 6.24}, {"member": "cell 1, site 90, O 167 (In3)", "note": "Its form leaves a lasting rearrangement of the film. Its form is of a sort that in HSE06 is almost never as stable as charge +1, except in Ga-rich films with no In. Its form relaxes to another structure in HSE06.", "r²SCAN": 3.36, "LAK": 3.71, "HSE06": 3.32}, {"member": "cell 2, site 110, O 110 (In3)", "note": "Its form is shallow in r²SCAN, and may ionise in a larger cell. Its form lies over another that a wider search found at its site. Its form is of a sort that in HSE06 is almost never as stable as charge +1, except in Ga-rich films with no In.", "r²SCAN": 6.04, "LAK": 6.4, "HSE06": 6.05}, {"note": "Its form is shallow in r²SCAN, and may ionise in a larger cell. Its form leaves a lasting rearrangement of the film. Its form is of a sort that in HSE06 is almost never as stable as charge +1, except in Ga-rich films with no In."}, {"member": "cell 2, site 161, O 121 (In2)", "note": "Its form is shallow in r²SCAN, and may ionise in a larger cell. Its form leaves a lasting rearrangement of the film. Its form is of a sort that in HSE06 is almost never as stable as charge +1, except in Ga-rich films with no In.", "LAK": 5.54, "HSE06": 5.22}, {"member": "cell 2, site 78, O 168 (In3)", "note": "Its form is shallow in r²SCAN, and may ionise in a larger cell. Its form leaves a lasting rearrangement of the film. Its form lies over another that a wider search found at its site. Its form is of a sort that in HSE06 is almost never as stable as charge +1, except in Ga-rich films with no In.", "r²SCAN": 4.52, "LAK": 4.48, "HSE06": 4.64}, {"member": "cell 2, site 78, from a later search, O 78 (In3)", "note": "Its form is shallow in r²SCAN, and may ionise in a larger cell. Its form leaves a lasting rearrangement of the film. Its form is of a sort that in HSE06 is almost never as stable as charge +1, except in Ga-rich films with no In."}, {"member": "cell 3, site 100, O 89 (In3)", "note": "Its form is shallow in r²SCAN, and may ionise in a larger cell. Its form is of a sort that in HSE06 is almost never as stable as charge +1, except in Ga-rich films with no In.", "r²SCAN": 4.67, "LAK": 4.95, "HSE06": 4.82}, {"member": "cell 3, site 153, O 153 (In3)", "note": "Its form is shallow in r²SCAN, and may ionise in a larger cell. Its form leaves a lasting rearrangement of the film. Its form is of a sort that in HSE06 is almost never as stable as charge +1, except in Ga-rich films with no In.", "r²SCAN": 4.41, "LAK": 4.59, "HSE06": 4.48}, {"member": "cell 3, site 165, O 98 (In3)", "note": "Its form is shallow in r²SCAN, and may ionise in a larger cell. Its form is of a sort that in HSE06 is almost never as stable as charge +1, except in Ga-rich films with no In.", "r²SCAN": 4.53, "LAK": 4.88, "HSE06": 4.48}, {"member": "cell 3, site 75, O 75 (In3)", "note": "Its form is shallow in r²SCAN, and may ionise in a larger cell. Its form leaves a lasting rearrangement of the film. Its form lies over another that a wider search found at its site. Its form is of a sort that in HSE06 is almost never as stable as charge +1, except in Ga-rich films with no In.", "r²SCAN": 3.92, "LAK": 4.26, "HSE06": 3.95}, {"member": "cell 3, site 75, from a search of the whole cell, O 109 (In3)", "note": "Its form is shallow in r²SCAN, and may ionise in a larger cell. Its form leaves a lasting rearrangement of the film. Its form is of a sort that in HSE06 is almost never as stable as charge +1, except in Ga-rich films with no In.", "r²SCAN": 3.76, "LAK": 4.19, "HSE06": 3.71}, {"member": "cell 4, site 104, O 147 (In3)", "note": "Its form is shallow in r²SCAN, and may ionise in a larger cell. Its form leaves a lasting rearrangement of the film. Its form is of a sort that in HSE06 is almost never as stable as charge +1, except in Ga-rich films with no In.", "r²SCAN": 4.96, "LAK": 5.11, "HSE06": 5.02}, {"member": "cell 4, site 116, O 130 (In3)", "note": "Its form is shallow in r²SCAN, and may ionise in a larger cell. Its form leaves a lasting rearrangement of the film. Its form is of a sort that in HSE06 is almost never as stable as charge +1, except in Ga-rich films with no In.", "r²SCAN": 6.39, "LAK": 6.8, "HSE06": 6.31}, {"member": "cell 4, site 143, O 143 (In3)", "note": "Its form is shallow in r²SCAN, and may ionise in a larger cell. Its form is of a sort that in HSE06 is almost never as stable as charge +1, except in Ga-rich films with no In.", "r²SCAN": 6.15, "LAK": 6.53, "HSE06": 6.09}, {"member": "cell 4, site 148, O 142 (In3)", "note": "Its form leaves a lasting rearrangement of the film. Its form is of a sort that in HSE06 is almost never as stable as charge +1, except in Ga-rich films with no In.", "r²SCAN": 4.68, "LAK": 4.94, "HSE06": 4.69}, {"member": "cell 5, site 125, O 111 (In3)", "note": "Its form is shallow in r²SCAN, and may ionise in a larger cell. Its form lies over another that a wider search found at its site. Its form is of a sort that in HSE06 is almost never as stable as charge +1, except in Ga-rich films with no In. Its form relaxes to another structure in HSE06.", "r²SCAN": 6.87, "LAK": 7.26, "HSE06": 6.87}, {"member": "cell 5, site 125, from a search of the whole cell, O 105 (In3)", "note": "Its form is shallow in r²SCAN, and may ionise in a larger cell. Its form leaves a lasting rearrangement of the film. Its form is of a sort that in HSE06 is almost never as stable as charge +1, except in Ga-rich films with no In.", "r²SCAN": 3.66, "LAK": 4.01, "HSE06": 3.64}, {"member": "cell 5, site 128, O 78 (In3)", "note": "Its form is shallow in r²SCAN, and may ionise in a larger cell. Its form lies over another that a wider search found at its site. Its form is of a sort that in HSE06 is almost never as stable as charge +1, except in Ga-rich films with no In.", "r²SCAN": 3.81, "LAK": 4.08, "HSE06": 3.88}, {"member": "cell 5, site 128, from a search of the whole cell, O 162 (In2)", "note": "Its form is shallow in r²SCAN, and may ionise in a larger cell. Its form is of a sort that in HSE06 is almost never as stable as charge +1, except in Ga-rich films with no In.", "r²SCAN": 5.65, "LAK": 6.08, "HSE06": 5.6}, {"member": "cell 5, site 153, O 179 (In3)", "note": "Its form is shallow in r²SCAN, and may ionise in a larger cell. Its form leaves a lasting rearrangement of the film. Its form lies over another that a wider search found at its site. Its form is of a sort that in HSE06 is almost never as stable as charge +1, except in Ga-rich films with no In.", "r²SCAN": 2.62, "LAK": 2.84, "HSE06": 2.75}, {"member": "cell 5, site 174, O 74 (In2)", "note": "Its form leaves a lasting rearrangement of the film. Its form is of a sort that in HSE06 is almost never as stable as charge +1, except in Ga-rich films with no In.", "r²SCAN": 6.32, "LAK": 6.16, "HSE06": 6.53}, {"member": "cell 6, site 127, O 127 (In3)", "note": "Its form is shallow in r²SCAN, and may ionise in a larger cell. Its form leaves a lasting rearrangement of the film. Its form lies over another that a wider search found at its site. Its form is of a sort that in HSE06 is almost never as stable as charge +1, except in Ga-rich films with no In. Its form relaxes to another structure in HSE06.", "r²SCAN": 5.92, "LAK": 6.26, "HSE06": 5.89}, {"member": "cell 6, site 127, from a search of the whole cell, O 84 (In2)", "note": "Its form is of a sort that in HSE06 is almost never as stable as charge +1, except in Ga-rich films with no In.", "r²SCAN": 6.29, "LAK": 6.51, "HSE06": 6.35}, {"member": "cell 6, site 162, O 90 (In3)", "note": "Its form is shallow in r²SCAN, and may ionise in a larger cell. Its form leaves a lasting rearrangement of the film. Its form lies over another that a wider search found at its site. Its form is of a sort that in HSE06 is almost never as stable as charge +1, except in Ga-rich films with no In.", "r²SCAN": 3.8, "LAK": 4.16, "HSE06": 3.79}, {"member": "cell 6, site 162, from a search of the whole cell, O 151 (In3)", "note": "Its form leaves a lasting rearrangement of the film. Its form is of a sort that in HSE06 is almost never as stable as charge +1, except in Ga-rich films with no In.", "r²SCAN": 6.07, "LAK": 6.35, "HSE06": 6.09}, {"member": "cell 6, site 176, O 98 (In3)", "note": "Its form is shallow in r²SCAN, and may ionise in a larger cell. Its form is of a sort that in HSE06 is almost never as stable as charge +1, except in Ga-rich films with no In.", "r²SCAN": 6.32, "LAK": 6.59, "HSE06": 6.29}, {"member": "cell 6, site 78, O 120 (In3)", "note": "Its form is shallow in r²SCAN, and may ionise in a larger cell. Its form leaves a lasting rearrangement of the film. Its form lies over another that a wider search found at its site. Its form is of a sort that in HSE06 is almost never as stable as charge +1, except in Ga-rich films with no In.", "r²SCAN": 3.09, "LAK": 3.3, "HSE06": 3.21}, {"member": "cell 7, site 129, O 162 (In3)", "note": "Its form is shallow in r²SCAN, and may ionise in a larger cell. Its form leaves a lasting rearrangement of the film. Its form is of a sort that in HSE06 is almost never as stable as charge +1, except in Ga-rich films with no In.", "r²SCAN": 5.7, "LAK": 5.98, "HSE06": 5.63}, {"member": "cell 7, site 157, O 96 (In3)", "note": "Its form is shallow in r²SCAN, and may ionise in a larger cell. Its form leaves a lasting rearrangement of the film. Its form lies over another that a wider search found at its site. Its form is of a sort that in HSE06 is almost never as stable as charge +1, except in Ga-rich films with no In.", "r²SCAN": 5.12, "LAK": 5.52, "HSE06": 5.11}, {"member": "cell 7, site 78, O 107 (In3)", "note": "Its form leaves a lasting rearrangement of the film. Its form lies over another that a wider search found at its site. Its form is of a sort that in HSE06 is almost never as stable as charge +1, except in Ga-rich films with no In.", "r²SCAN": 6.76, "LAK": 7.19, "HSE06": 6.7}, {"member": "cell 7, site 78, from a search of the whole cell, O 95 (In3)", "note": "Its form leaves a lasting rearrangement of the film. Its form is of a sort that in HSE06 is almost never as stable as charge +1, except in Ga-rich films with no In.", "r²SCAN": 6.71, "LAK": 7.12, "HSE06": 6.65}, {"member": "cell 7, site 91, O 163 (In3)", "note": "Its form is shallow in r²SCAN, and may ionise in a larger cell. Its form leaves a lasting rearrangement of the film. Its form is of a sort that in HSE06 is almost never as stable as charge +1, except in Ga-rich films with no In.", "r²SCAN": 4.19, "LAK": 4.59, "HSE06": 4.09}]}]}